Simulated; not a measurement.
{"material": "Se in Au at 850 K", "family": "solutes at the grain boundaries of liners, plugs and other chip metals", "design": {"metal": "Au", "solute": "Se", "kelvin": 850}, "subject": "A solute's segregation to high-angle grain boundaries of a metal", "method": "The DFT code: r²SCAN with PAW at 420 eV and Gaussian smearing of 0.2 eV, extrapolated to none, with spin where the host is Co, and a starting spin on solutes that may keep one. One solute lies in a crystal of 96 to 128 atoms, or at one of three high-angle boundaries in a periodic bicrystal of 80 to 112. The learned potential PET-OMat (or PET-MAD, for Ti, and for O and F in Co, Mo and W) picks up to four sites at each, and DFT relaxes them. The boundaries' widths, the harmonic vibrations and the thermal expansion come from such a potential. White and Coghlan's isotherm combines the sites. Each energy is corrected, from DFT's stress, for the strain that the cell would release if the grain could swell or the boundary widen. The boundary's stiffness is the potential's.", "check_against_measurements": {"summary": "No usable free energy of one solute was found measured in any of these metals, so the checks are on others. On fourteen pairs in Cu, Ni, Al, Pt and Nb, the change between two solutes was 0.28 eV off, against 0.46 for predicting no change, and on ten in Fe it was 0.55 against 0.35, mostly since P and S were 1.1 and 0.7 eV too strong, with nearly every large change in the right direction. The measured values were about 0.6 of ours, so the error grows with the strength. Four pairs in hcp metals were checked, which is too few for a verdict. Ca and Y in Mg (−0.37 and −0.25 eV) were near the −0.32 and −0.27 that we derived from single boundaries' profiles (Mouhib 2024, whose own value from the peak is about −0.16, and Robson 2016). Co and Cr in Zr were too strong by 1.2 and 0.5 eV, against tracer diffusion's −0.07 and 0 (Corvalán Moya 2007), and the cause is unchecked. In an as-grown Ru film, which needn't be at equilibrium, one impurity that segregates in our calculation wasn't enriched at the boundaries (Wang and co-workers). Nothing checks the deepest site or the added volume, and the clean boundaries' energies, which the reports print, failed a check against hot metals, by threefold in W and Mo.", "properties": {"free energy of segregation to the boundaries": {"bar": "unchecked", "least_change_taken_as_resolved": "0.7 eV"}}, "failed": {"a clean boundary's energy": "an error in a change of 0.60 in the logarithm, against a bar of 0.30 and 0.50 for predicting no change"}}, "limits": "Three ordered boundaries stand for a polycrystal's. The sites fill independently, so solutes neither attract nor repel one another, beyond their own images 5 to 10 Å away. Whether the solute would dissolve or precipitate isn't tested. A site is set aside if the boundary rebuilds around it and stays so without the solute. In the small cell one grain can slide about 1 Å towards a solute. Such sites are kept, and their number is rough. A solute with no preference comes out near −0.05 eV, since the sites that are counted can make several monolayers. The boundaries in Ti, hcp Co and Au include twins or other boundaries of low energy, since some that are more general rebuild in the potential. r²SCAN in the DFT code gives hcp Co a fault of −75 mJ/m², against a measured 27 (Korner 1983), and magnetises Pd, which is held nonmagnetic here. The causes are unchecked. A solute with spin starts from one state in each cell, and no lower one is sought. In test cells of non-magnetic metals, of which only Cu's had a grain boundary, other starts lowered none by more than 0.13 eV, except Co in Au (0.7 eV). At the twist boundaries of Ti and hcp Co, the k-mesh lacks some of the cell's symmetry along its long axis, which the DFT code may warn of. The effect wasn't measured.", "values": [{"property": "volume that one dissolved atom adds", "value": 5.258, "unit": "Å³"}, {"property": "free energy of segregation to the boundaries", "value": -0.461, "unit": "eV"}, {"property": "segregation energy at the deepest site that was calculated", "value": -0.642, "unit": "eV"}], "free_energy_of_segregation_eV_by_kelvin": {"400": -0.527, "500": -0.504, "600": -0.485, "700": -0.471, "800": -0.463, "900": -0.461}, "report": "Au is fcc here, with a = 4.124 Å and a bulk modulus of 153 GPa.\nIn the grain, Se (in place of one Au, 12 neighbours at 2.79–3.13 Å and the next at 3.91) changes the volume by +5.26 Å³, or +30% of one Au atom's. The learned potential PET-OMat relaxed that cell, and r²SCAN relaxed it further.\nThe energy to move one Se from the grain to each site, without vibrations, so that a negative one attracts it. The learned potential PET-OMat picked and first relaxed these sites, and r²SCAN in the DFT code relaxed them further wherever its forces asked for that. A site's number names a place in that clean boundary, and is the same for every solute in this metal. Its count can take in other sites that are nearly alike.\n  Σ9(221) tilt, clean 0.28 J/m² at 0 K:\n    -0.47 eV, counted as 7.8 sites/nm² (in place of one Au, 1.0 Å from site 4, with like sites only 2.92 Å apart, 5 neighbours at 2.63–2.74 Å and the next at 3.11)\n    -0.45 eV, counted as 7.8 sites/nm² (in place of one Au, 0.2 Å from site 3, with like sites only 2.92 Å apart, 10 neighbours at 2.63–3.10 Å and the next at 3.76)\n    -0.38 eV, counted as 7.8 sites/nm² (in place of one Au, 0.5 Å from site 6, with like sites only 2.92 Å apart, 11 neighbours at 2.66–3.46 Å and the next at 3.72)\n    -0.06 eV, counted as 7.8 sites/nm² (interstitial, with like sites only 2.91 Å apart, 8 neighbours at 2.54–2.91 Å and the next at 3.59)\n  Σ11(113) tilt, clean 0.12 J/m² at 0 K:\n    -0.38 eV, counted as 14.2 sites/nm² (in place of one Au, 0.5 Å from site 1, with like sites only 2.75 Å apart, 11 neighbours at 2.60–3.26 Å and the next at 3.88)\n    -0.33 eV, counted as 7.1 sites/nm² (in place of one Au, 0.4 Å from site 3, with like sites only 2.92 Å apart, 12 neighbours at 2.67–3.34 Å and the next at 3.87)\n    -0.27 eV, counted as 14.2 sites/nm² (in place of one Au, 0.6 Å from site 2, with like sites only 2.92 Å apart, 12 neighbours at 2.65–3.41 Å and the next at 4.02)\n  Σ5(100) twist, clean 0.32 J/m² at 0 K:\n    -0.64 eV, counted as 18.8 sites/nm² (in place of one Au, 0.7 Å from site 1, with like sites only 2.70 Å apart, 4 neighbours at 2.54–2.70 Å and the next at 3.06)\n    -0.61 eV, counted as 4.7 sites/nm² (in place of one Au, 0.5 Å from site 2, 4 neighbours at 2.68–2.71 Å and the next at 3.13)\n    -0.49 eV, counted as 18.8 sites/nm² (in place of one Au, 1.2 Å from site 3, 6 neighbours at 2.53–3.06 Å and the next at 3.35)\n    Sites set aside, since the metal stayed rebuilt in the potential once the solute was gone: 1.\nTo the three boundaries together, at 850 K and a quarter of a monolayer, the free energy of segregation is -0.46 eV. It would be -0.60 without the vibrations and thermal expansion, which are the learned potential's, on the structures that it relaxed.", "cells": [{"cell": "clean grain", "k_mesh": [3, 3, 3], "energy_eV": -1421658.6467192245, "stress_GPa": [[0.0945, -0.0, -0.0], [-0.0, 0.0945, 0.0], [-0.0, 0.0, 0.0945]], "total_site_moment_bohr_magnetons": 0.0, "start_made_by": "the ideal lattice", "start_angstrom": {"symbols": ["Au", "Au", "Au", "Au", "Au", "Au", "Au", "Au", "Au", "Au", "Au", "Au", "Au", "Au", "Au", "Au", "Au", "Au", "Au", "Au", "Au", "Au", "Au", "Au", "Au", "Au", "Au", "Au", "Au", "Au", "Au", "Au", "Au", "Au", "Au", "Au", "Au", "Au", "Au", "Au", "Au", "Au", "Au", "Au", "Au", "Au", "Au", "Au", "Au", "Au", "Au", "Au", "Au", "Au", "Au", "Au", "Au", "Au", "Au", "Au", "Au", "Au", "Au", "Au", "Au", "Au", "Au", "Au", "Au", "Au", "Au", "Au", "Au", "Au", "Au", "Au", "Au", "Au", "Au", "Au", "Au", "Au", "Au", "Au", "Au", "Au", "Au", "Au", "Au", "Au", "Au", "Au", "Au", "Au", "Au", "Au", "Au", "Au", "Au", "Au", "Au", "Au", "Au", "Au", "Au", "Au", "Au", "Au"], "cell": [[12.3729, 0.0, 0.0], [0.0, 12.3729, 0.0], [0.0, 0.0, 12.3729]], "positions": [[0.0, 0.0, 0.0], [0.0, 2.06215, 2.06215], [2.06215, 0.0, 2.06215], [2.06215, 2.06215, 0.0], [0.0, 0.0, 4.1243], [0.0, 2.06215, 6.18645], [2.06215, 0.0, 6.18645], [2.06215, 2.06215, 4.1243], [0.0, 0.0, 8.2486], [0.0, 2.06215, 10.31075], [2.06215, 0.0, 10.31075], [2.06215, 2.06215, 8.2486], [0.0, 4.1243, 0.0], [0.0, 6.18645, 2.06215], [2.06215, 4.1243, 2.06215], [2.06215, 6.18645, 0.0], [0.0, 4.1243, 4.1243], [0.0, 6.18645, 6.18645], [2.06215, 4.1243, 6.18645], [2.06215, 6.18645, 4.1243], [0.0, 4.1243, 8.2486], [0.0, 6.18645, 10.31075], [2.06215, 4.1243, 10.31075], [2.06215, 6.18645, 8.2486], [0.0, 8.2486, 0.0], [0.0, 10.31075, 2.06215], [2.06215, 8.2486, 2.06215], [2.06215, 10.31075, 0.0], [0.0, 8.2486, 4.1243], [0.0, 10.31075, 6.18645], [2.06215, 8.2486, 6.18645], [2.06215, 10.31075, 4.1243], [0.0, 8.2486, 8.2486], [0.0, 10.31075, 10.31075], [2.06215, 8.2486, 10.31075], [2.06215, 10.31075, 8.2486], [4.1243, 0.0, 0.0], [4.1243, 2.06215, 2.06215], [6.18645, 0.0, 2.06215], [6.18645, 2.06215, 0.0], [4.1243, 0.0, 4.1243], [4.1243, 2.06215, 6.18645], [6.18645, 0.0, 6.18645], [6.18645, 2.06215, 4.1243], [4.1243, 0.0, 8.2486], [4.1243, 2.06215, 10.31075], [6.18645, 0.0, 10.31075], [6.18645, 2.06215, 8.2486], [4.1243, 4.1243, 0.0], [4.1243, 6.18645, 2.06215], [6.18645, 4.1243, 2.06215], [6.18645, 6.18645, 0.0], [4.1243, 4.1243, 4.1243], [4.1243, 6.18645, 6.18645], [6.18645, 4.1243, 6.18645], [6.18645, 6.18645, 4.1243], [4.1243, 4.1243, 8.2486], [4.1243, 6.18645, 10.31075], [6.18645, 4.1243, 10.31075], [6.18645, 6.18645, 8.2486], [4.1243, 8.2486, 0.0], [4.1243, 10.31075, 2.06215], [6.18645, 8.2486, 2.06215], [6.18645, 10.31075, 0.0], [4.1243, 8.2486, 4.1243], [4.1243, 10.31075, 6.18645], [6.18645, 8.2486, 6.18645], [6.18645, 10.31075, 4.1243], [4.1243, 8.2486, 8.2486], [4.1243, 10.31075, 10.31075], [6.18645, 8.2486, 10.31075], [6.18645, 10.31075, 8.2486], [8.2486, 0.0, 0.0], [8.2486, 2.06215, 2.06215], [10.31075, 0.0, 2.06215], [10.31075, 2.06215, 0.0], [8.2486, 0.0, 4.1243], [8.2486, 2.06215, 6.18645], [10.31075, 0.0, 6.18645], [10.31075, 2.06215, 4.1243], [8.2486, 0.0, 8.2486], [8.2486, 2.06215, 10.31075], [10.31075, 0.0, 10.31075], [10.31075, 2.06215, 8.2486], [8.2486, 4.1243, 0.0], [8.2486, 6.18645, 2.06215], [10.31075, 4.1243, 2.06215], [10.31075, 6.18645, 0.0], [8.2486, 4.1243, 4.1243], [8.2486, 6.18645, 6.18645], [10.31075, 4.1243, 6.18645], [10.31075, 6.18645, 4.1243], [8.2486, 4.1243, 8.2486], [8.2486, 6.18645, 10.31075], [10.31075, 4.1243, 10.31075], [10.31075, 6.18645, 8.2486], [8.2486, 8.2486, 0.0], [8.2486, 10.31075, 2.06215], [10.31075, 8.2486, 2.06215], [10.31075, 10.31075, 0.0], [8.2486, 8.2486, 4.1243], [8.2486, 10.31075, 6.18645], [10.31075, 8.2486, 6.18645], [10.31075, 10.31075, 4.1243], [8.2486, 8.2486, 8.2486], [8.2486, 10.31075, 10.31075], [10.31075, 8.2486, 10.31075], [10.31075, 10.31075, 8.2486]]}, "relaxed_by_dft_angstrom": {"symbols": ["Au", "Au", "Au", "Au", "Au", "Au", "Au", "Au", "Au", "Au", "Au", "Au", "Au", "Au", "Au", "Au", "Au", "Au", "Au", "Au", "Au", "Au", "Au", "Au", "Au", "Au", "Au", "Au", "Au", "Au", "Au", "Au", "Au", "Au", "Au", "Au", "Au", "Au", "Au", "Au", "Au", "Au", "Au", "Au", "Au", "Au", "Au", "Au", "Au", "Au", "Au", "Au", "Au", "Au", "Au", "Au", "Au", "Au", "Au", "Au", "Au", "Au", "Au", "Au", "Au", "Au", "Au", "Au", "Au", "Au", "Au", "Au", "Au", "Au", "Au", "Au", "Au", "Au", "Au", "Au", "Au", "Au", "Au", "Au", "Au", "Au", "Au", "Au", "Au", "Au", "Au", "Au", "Au", "Au", "Au", "Au", "Au", "Au", "Au", "Au", "Au", "Au", "Au", "Au", "Au", "Au", "Au", "Au"], "cell": [[12.3729, 0.0, 0.0], [0.0, 12.3729, 0.0], [0.0, 0.0, 12.3729]], "positions": [[0.0, 0.0, 0.0], [0.0, 2.06215, 2.06215], [2.06215, 0.0, 2.06215], [2.06215, 2.06215, 0.0], [0.0, 0.0, 4.1243], [0.0, 2.06215, 6.18645], [2.06215, 0.0, 6.18645], [2.06215, 2.06215, 4.1243], [0.0, 0.0, 8.2486], [0.0, 2.06215, 10.31075], [2.06215, 0.0, 10.31075], [2.06215, 2.06215, 8.2486], [0.0, 4.1243, 0.0], [0.0, 6.18645, 2.06215], [2.06215, 4.1243, 2.06215], [2.06215, 6.18645, 0.0], [0.0, 4.1243, 4.1243], [0.0, 6.18645, 6.18645], [2.06215, 4.1243, 6.18645], [2.06215, 6.18645, 4.1243], [0.0, 4.1243, 8.2486], [0.0, 6.18645, 10.31075], [2.06215, 4.1243, 10.31075], [2.06215, 6.18645, 8.2486], [0.0, 8.2486, 0.0], [0.0, 10.31075, 2.06215], [2.06215, 8.2486, 2.06215], [2.06215, 10.31075, 0.0], [0.0, 8.2486, 4.1243], [0.0, 10.31075, 6.18645], [2.06215, 8.2486, 6.18645], [2.06215, 10.31075, 4.1243], [0.0, 8.2486, 8.2486], [0.0, 10.31075, 10.31075], [2.06215, 8.2486, 10.31075], [2.06215, 10.31075, 8.2486], [4.1243, 0.0, 0.0], [4.1243, 2.06215, 2.06215], [6.18645, 0.0, 2.06215], [6.18645, 2.06215, 0.0], [4.1243, 0.0, 4.1243], [4.1243, 2.06215, 6.18645], [6.18645, 0.0, 6.18645], [6.18645, 2.06215, 4.1243], [4.1243, 0.0, 8.2486], [4.1243, 2.06215, 10.31075], [6.18645, 0.0, 10.31075], [6.18645, 2.06215, 8.2486], [4.1243, 4.1243, 0.0], [4.1243, 6.18645, 2.06215], [6.18645, 4.1243, 2.06215], [6.18645, 6.18645, 0.0], [4.1243, 4.1243, 4.1243], [4.1243, 6.18645, 6.18645], [6.18645, 4.1243, 6.18645], [6.18645, 6.18645, 4.1243], [4.1243, 4.1243, 8.2486], [4.1243, 6.18645, 10.31075], [6.18645, 4.1243, 10.31075], [6.18645, 6.18645, 8.2486], [4.1243, 8.2486, 0.0], [4.1243, 10.31075, 2.06215], [6.18645, 8.2486, 2.06215], [6.18645, 10.31075, 0.0], [4.1243, 8.2486, 4.1243], [4.1243, 10.31075, 6.18645], [6.18645, 8.2486, 6.18645], [6.18645, 10.31075, 4.1243], [4.1243, 8.2486, 8.2486], [4.1243, 10.31075, 10.31075], [6.18645, 8.2486, 10.31075], [6.18645, 10.31075, 8.2486], [8.2486, 0.0, 0.0], [8.2486, 2.06215, 2.06215], [10.31075, 0.0, 2.06215], [10.31075, 2.06215, 0.0], [8.2486, 0.0, 4.1243], [8.2486, 2.06215, 6.18645], [10.31075, 0.0, 6.18645], [10.31075, 2.06215, 4.1243], [8.2486, 0.0, 8.2486], [8.2486, 2.06215, 10.31075], [10.31075, 0.0, 10.31075], [10.31075, 2.06215, 8.2486], [8.2486, 4.1243, 0.0], [8.2486, 6.18645, 2.06215], [10.31075, 4.1243, 2.06215], [10.31075, 6.18645, 0.0], [8.2486, 4.1243, 4.1243], [8.2486, 6.18645, 6.18645], [10.31075, 4.1243, 6.18645], [10.31075, 6.18645, 4.1243], [8.2486, 4.1243, 8.2486], [8.2486, 6.18645, 10.31075], [10.31075, 4.1243, 10.31075], [10.31075, 6.18645, 8.2486], [8.2486, 8.2486, 0.0], [8.2486, 10.31075, 2.06215], [10.31075, 8.2486, 2.06215], [10.31075, 10.31075, 0.0], [8.2486, 8.2486, 4.1243], [8.2486, 10.31075, 6.18645], [10.31075, 8.2486, 6.18645], [10.31075, 10.31075, 4.1243], [8.2486, 8.2486, 8.2486], [8.2486, 10.31075, 10.31075], [10.31075, 8.2486, 10.31075], [10.31075, 10.31075, 8.2486]]}}, {"cell": "grain with one Se", "site": "in place of one Au, 12 neighbours at 2.79–3.13 Å and the next at 3.91", "energy_from_the_grain_eV": 0.0, "k_mesh": [3, 3, 3], "energy_eV": -1413972.1030837314, "stress_GPa": [[-0.333, 0.0006, 0.0006], [0.0006, -0.328, 0.0009], [0.0006, 0.0009, -0.328]], "total_site_moment_bohr_magnetons": 0.0, "start_made_by": "relaxation in the learned potential PET-OMat", "start_angstrom": {"symbols": ["Se", "Au", "Au", "Au", "Au", "Au", "Au", "Au", "Au", "Au", "Au", "Au", "Au", "Au", "Au", "Au", "Au", "Au", "Au", "Au", "Au", "Au", "Au", "Au", "Au", "Au", "Au", "Au", "Au", "Au", "Au", "Au", "Au", "Au", "Au", "Au", "Au", "Au", "Au", "Au", "Au", "Au", "Au", "Au", "Au", "Au", "Au", "Au", "Au", "Au", "Au", "Au", "Au", "Au", "Au", "Au", "Au", "Au", "Au", "Au", "Au", "Au", "Au", "Au", "Au", "Au", "Au", "Au", "Au", "Au", "Au", "Au", "Au", "Au", "Au", "Au", "Au", "Au", "Au", "Au", "Au", "Au", "Au", "Au", "Au", "Au", "Au", "Au", "Au", "Au", "Au", "Au", "Au", "Au", "Au", "Au", "Au", "Au", "Au", "Au", "Au", "Au", "Au", "Au", "Au", "Au", "Au", "Au"], "cell": [[12.3729, 0.0, 0.0], [0.0, 12.3729, 0.0], [0.0, 0.0, 12.3729]], "positions": [[0.345898, -0.065055, -0.061783], [-0.016446, 2.081359, 2.084631], [2.107055, 0.007654, 2.116635], [2.107055, 2.113363, 0.010926], [-0.006674, 0.003784, 4.119335], [-0.014951, 2.064097, 6.192192], [2.04677, 0.005038, 6.190251], [2.052208, 2.080974, 4.142809], [-0.005085, 0.003379, 8.259773], [-0.016232, 2.086578, 10.295146], [2.133894, 0.00706, 10.245445], [2.055969, 2.085088, 8.235244], [-0.006674, 4.116063, 0.007056], [-0.014951, 6.18892, 2.067369], [2.052208, 4.139536, 2.084246], [2.04677, 6.186979, 0.00831], [-0.012229, 4.139484, 4.142756], [-0.010069, 6.195806, 6.199078], [2.056055, 4.135336, 6.191324], [2.056055, 6.188052, 4.138608], [-0.011501, 4.136808, 8.250517], [-0.013285, 6.188062, 10.323127], [2.057113, 4.138822, 10.304504], [2.058628, 6.187293, 8.248448], [-0.005085, 8.256501, 0.006651], [-0.016232, 10.291874, 2.08985], [2.055969, 8.231972, 2.08836], [2.133894, 10.242173, 0.010332], [-0.011501, 8.247245, 4.14008], [-0.013285, 10.319855, 6.191334], [2.058628, 8.245176, 6.190565], [2.057113, 10.301232, 4.142094], [-0.010434, 8.247283, 8.250555], [-0.016795, 10.281064, 10.284336], [2.060953, 8.23023, 10.300161], [2.060953, 10.296889, 8.233502], [4.148821, 0.003776, 0.007048], [4.142188, 2.078405, 2.081677], [6.188124, 0.005812, 2.07422], [6.188124, 2.070948, 0.009084], [4.117926, 0.005424, 4.141215], [4.120279, 2.074259, 6.189839], [6.160206, 0.005254, 6.194611], [6.189678, 2.070445, 4.135045], [4.124217, 0.005279, 8.240247], [4.148322, 2.083712, 10.307061], [6.187972, 0.005566, 10.315247], [6.191437, 2.071211, 8.249935], [4.117926, 4.137943, 0.008696], [4.120279, 6.186567, 2.077531], [6.189678, 4.131773, 2.073717], [6.160206, 6.191339, 0.008527], [4.125811, 4.131707, 4.134979], [4.127319, 6.189042, 6.192314], [6.189805, 4.130493, 6.192439], [6.189805, 6.189167, 4.133765], [4.1273, 4.131558, 8.249063], [4.122735, 6.185721, 10.309947], [6.191569, 4.133344, 10.314088], [6.19004, 6.188959, 8.251291], [4.124217, 8.236975, 0.008551], [4.148322, 10.303789, 2.086984], [6.191437, 8.246663, 2.074483], [6.187972, 10.311975, 0.008838], [4.1273, 8.245791, 4.13483], [4.122735, 10.306675, 6.188993], [6.19004, 8.248019, 6.192231], [6.191569, 10.310816, 4.136616], [4.12849, 8.245593, 8.248865], [4.153327, 10.29742, 10.300692], [6.192417, 8.244755, 10.312614], [6.192417, 10.309342, 8.248027], [8.256018, 0.004674, 0.007946], [8.24751, 2.065249, 2.068521], [10.305856, 0.005191, 2.065878], [10.305856, 2.062606, 0.008463], [8.22671, 0.005379, 4.141572], [8.245897, 2.065966, 6.19175], [10.299691, 0.005766, 6.191366], [10.300114, 2.061757, 4.131038], [8.227378, 0.005073, 8.247326], [8.245897, 2.066779, 10.320501], [10.299459, 0.004782, 10.316392], [10.298218, 2.061179, 8.252626], [8.22671, 4.1383, 0.008651], [8.245897, 6.188478, 2.069238], [10.300114, 4.127766, 2.065029], [10.299691, 6.188094, 0.009038], [8.25029, 4.12888, 4.132152], [8.252192, 6.189923, 6.193195], [10.305842, 4.126347, 6.194091], [10.305842, 6.190819, 4.129619], [8.2503, 4.128576, 8.253768], [8.244259, 6.188276, 10.319121], [10.296842, 4.129117, 10.324523], [10.305202, 6.190079, 8.259523], [8.227378, 8.244054, 0.008345], [8.245897, 10.317229, 2.070051], [10.298218, 8.249354, 2.064451], [10.299459, 10.31312, 0.008054], [8.2503, 8.250496, 4.131848], [8.244259, 10.315849, 6.191548], [10.305202, 8.256251, 6.193351], [10.296842, 10.321251, 4.132389], [8.249919, 8.25062, 8.253892], [8.243879, 10.315176, 10.318448], [10.294437, 8.24619, 10.323965], [10.294437, 10.320693, 8.249462]]}, "relaxed_by_dft_angstrom": {"symbols": ["Se", "Au", "Au", "Au", "Au", "Au", "Au", "Au", "Au", "Au", "Au", "Au", "Au", "Au", "Au", "Au", "Au", "Au", "Au", "Au", "Au", "Au", "Au", "Au", "Au", "Au", "Au", "Au", "Au", "Au", "Au", "Au", "Au", "Au", "Au", "Au", "Au", "Au", "Au", "Au", "Au", "Au", "Au", "Au", "Au", "Au", "Au", "Au", "Au", "Au", "Au", "Au", "Au", "Au", "Au", "Au", "Au", "Au", "Au", "Au", "Au", "Au", "Au", "Au", "Au", "Au", "Au", "Au", "Au", "Au", "Au", "Au", "Au", "Au", "Au", "Au", "Au", "Au", "Au", "Au", "Au", "Au", "Au", "Au", "Au", "Au", "Au", "Au", "Au", "Au", "Au", "Au", "Au", "Au", "Au", "Au", "Au", "Au", "Au", "Au", "Au", "Au", "Au", "Au", "Au", "Au", "Au", "Au"], "cell": [[12.3729, 0.0, 0.0], [0.0, 12.3729, 0.0], [0.0, 0.0, 12.3729]], "positions": [[0.237845, -0.041237, -0.037965], [-0.013572, 2.082574, 2.085846], [2.092735, 0.006372, 2.110931], [2.092735, 2.107659, 0.009644], [-0.007333, 0.004001, 4.128813], [-0.003977, 2.06779, 6.191495], [2.061624, 0.00339, 6.192565], [2.060297, 2.073991, 4.137238], [-0.008032, 0.004439, 8.250206], [-0.016599, 2.088826, 10.294659], [2.102634, 0.008518, 10.26669], [2.061121, 2.077631, 8.244777], [-0.007333, 4.125541, 0.007273], [-0.003977, 6.188223, 2.071062], [2.060297, 4.133965, 2.077263], [2.061624, 6.189293, 0.006662], [-0.005751, 4.13817, 4.141442], [-0.007481, 6.191989, 6.195261], [2.062301, 4.130135, 6.191165], [2.062301, 6.187893, 4.133407], [-0.00569, 4.137201, 8.245891], [-0.003643, 6.188806, 10.31561], [2.061722, 4.135128, 10.309476], [2.062815, 6.188686, 8.251365], [-0.008032, 8.246934, 0.007711], [-0.016599, 10.291387, 2.092098], [2.061121, 8.241505, 2.080903], [2.102634, 10.263418, 0.01179], [-0.00569, 8.242619, 4.140473], [-0.003643, 10.312338, 6.192078], [2.062815, 8.248093, 6.191958], [2.061722, 10.306204, 4.1384], [-0.005653, 8.244955, 8.248227], [-0.019944, 10.286458, 10.28973], [2.062431, 8.24235, 10.307531], [2.062431, 10.304259, 8.245622], [4.142813, 0.004117, 0.007389], [4.135659, 2.071787, 2.075059], [6.191005, 0.003729, 2.072525], [6.191005, 2.069253, 0.007001], [4.129015, 0.003723, 4.137279], [4.127309, 2.069743, 6.191533], [6.17653, 0.004127, 6.194233], [6.19069, 2.070071, 4.132332], [4.12782, 0.003889, 8.249695], [4.137167, 2.075413, 10.311647], [6.189874, 0.003538, 10.313335], [6.190253, 2.070598, 8.25144], [4.129015, 4.134007, 0.006995], [4.127309, 6.188261, 2.073015], [6.19069, 4.12906, 2.073343], [6.17653, 6.190961, 0.007399], [4.126423, 4.129771, 4.133043], [4.120634, 6.189355, 6.192627], [6.184168, 4.128648, 6.192223], [6.184168, 6.188951, 4.13192], [4.126939, 4.130839, 8.251275], [4.127999, 6.18863, 10.312933], [6.191311, 4.129852, 10.313044], [6.184128, 6.189014, 8.253862], [4.12782, 8.246422, 0.007161], [4.137167, 10.308375, 2.078685], [6.190253, 8.248168, 2.07387], [6.189874, 10.310063, 0.00681], [4.126939, 8.248003, 4.134111], [4.127999, 10.309661, 6.191902], [6.184128, 8.25059, 6.192286], [6.191311, 10.309772, 4.133124], [4.127294, 8.24781, 8.251082], [4.137304, 10.306075, 10.309347], [6.190681, 8.24751, 10.312319], [6.190681, 10.309047, 8.250782], [8.254896, 0.003655, 0.006927], [8.249598, 2.065946, 2.069218], [10.29968, 0.004105, 2.072021], [10.29968, 2.068749, 0.007377], [8.234404, 0.00422, 4.144506], [8.248864, 2.069994, 6.191344], [10.306164, 0.003974, 6.191261], [10.304864, 2.06479, 4.131507], [8.23424, 0.003992, 8.241337], [8.247552, 2.06771, 10.316721], [10.291014, 0.004634, 10.307643], [10.302607, 2.066009, 8.250452], [8.234404, 4.141234, 0.007492], [8.248864, 6.188071, 2.073267], [10.304864, 4.128235, 2.068062], [10.306164, 6.187989, 0.007246], [8.247147, 4.128544, 4.131816], [8.243375, 6.189313, 6.192585], [10.303211, 4.128258, 6.19196], [10.303211, 6.188688, 4.131531], [8.246357, 4.129145, 8.252573], [8.248726, 6.187835, 10.313378], [10.302641, 4.129653, 10.318575], [10.303176, 6.188903, 8.253739], [8.23424, 8.238065, 0.007264], [8.247552, 10.313449, 2.070982], [10.302607, 8.247179, 2.069281], [10.291014, 10.304371, 0.007906], [8.246357, 8.249301, 4.132417], [8.248726, 10.310106, 6.191107], [10.303176, 8.250467, 6.192175], [10.302641, 10.315303, 4.132925], [8.245566, 8.248569, 8.251841], [8.245711, 10.311536, 10.314808], [10.30016, 8.246066, 10.317708], [10.30016, 10.314436, 8.249338]]}}, {"cell": "clean Σ9(221) tilt boundary", "k_mesh": [4, 4, 2], "energy_eV": -1263693.6479817806, "stress_GPa": [[1.8215, -0.0, -0.0], [-0.0, 0.8446, -0.0224], [-0.0, -0.0224, 0.1522]], "total_site_moment_bohr_magnetons": 0.0, "start_made_by": "relaxation in the learned potential PET-OMat", "start_angstrom": {"symbols": ["Au", "Au", "Au", "Au", "Au", "Au", "Au", "Au", "Au", "Au", "Au", "Au", "Au", "Au", "Au", "Au", "Au", "Au", "Au", "Au", "Au", "Au", "Au", "Au", "Au", "Au", "Au", "Au", "Au", "Au", "Au", "Au", "Au", "Au", "Au", "Au", "Au", "Au", "Au", "Au", "Au", "Au", "Au", "Au", "Au", "Au", "Au", "Au", "Au", "Au", "Au", "Au", "Au", "Au", "Au", "Au", "Au", "Au", "Au", "Au", "Au", "Au", "Au", "Au", "Au", "Au", "Au", "Au", "Au", "Au", "Au", "Au", "Au", "Au", "Au", "Au", "Au", "Au", "Au", "Au", "Au", "Au", "Au", "Au", "Au", "Au", "Au", "Au", "Au", "Au", "Au", "Au", "Au", "Au", "Au", "Au"], "cell": [[8.748961, -0.0, -0.0], [-0.0, 8.748961, -0.0], [-0.0, 0.874896, 22.723757]], "positions": [[0.733412, 8.960013, 17.651786], [2.191572, 2.654693, 18.190773], [0.733412, 5.008933, 18.8799], [2.191572, 7.443583, 19.701152], [0.733412, 1.157521, 20.371398], [2.191572, 3.588873, 20.951993], [0.733412, 5.997183, 21.730097], [2.191572, 8.419217, 22.417087], [0.733412, 1.274692, 0.333305], [2.191572, 3.696726, 1.020296], [0.733412, 6.105035, 1.798399], [2.191572, 8.536388, 2.378995], [0.733412, 2.250326, 3.049241], [2.191572, 4.684976, 3.870492], [0.733412, 7.039216, 4.559619], [2.191572, 0.733896, 5.098607], [2.191572, 6.579051, 16.989356], [0.733412, 2.227644, 15.759791], [2.191572, 4.598527, 15.063931], [0.733412, 7.06246, 14.569688], [2.191572, 0.665099, 13.858661], [0.733412, 3.07793, 13.030464], [2.191572, 5.591557, 12.386317], [0.733412, 8.031318, 11.790418], [2.191572, 1.662591, 10.959975], [0.733412, 4.102352, 10.364076], [2.191572, 6.615979, 9.719929], [0.733412, 9.02881, 8.891731], [2.191572, 2.631449, 8.180705], [0.733412, 5.095382, 7.686462], [2.191572, 7.466265, 6.990602], [0.733412, 3.114858, 5.761037], [3.649732, 8.960013, 17.651786], [5.107893, 2.654693, 18.190773], [3.649732, 5.008933, 18.8799], [5.107893, 7.443583, 19.701152], [3.649732, 1.157521, 20.371398], [5.107893, 3.588873, 20.951993], [3.649732, 5.997183, 21.730097], [5.107893, 8.419217, 22.417087], [3.649732, 1.274692, 0.333305], [5.107893, 3.696726, 1.020296], [3.649732, 6.105035, 1.798399], [5.107893, 8.536388, 2.378995], [3.649732, 2.250326, 3.049241], [5.107893, 4.684976, 3.870492], [3.649732, 7.039216, 4.559619], [5.107893, 0.733896, 5.098607], [5.107893, 6.579051, 16.989356], [3.649732, 2.227644, 15.759791], [5.107893, 4.598527, 15.063931], [3.649732, 7.06246, 14.569688], [5.107893, 0.665099, 13.858661], [3.649732, 3.07793, 13.030464], [5.107893, 5.591557, 12.386317], [3.649732, 8.031318, 11.790418], [5.107893, 1.662591, 10.959975], [3.649732, 4.102352, 10.364076], [5.107893, 6.615979, 9.719929], [3.649732, 9.02881, 8.891731], [5.107893, 2.631449, 8.180705], [3.649732, 5.095382, 7.686462], [5.107893, 7.466265, 6.990602], [3.649732, 3.114858, 5.761037], [6.566053, 8.960013, 17.651786], [8.024213, 2.654693, 18.190773], [6.566053, 5.008933, 18.8799], [8.024213, 7.443583, 19.701152], [6.566053, 1.157521, 20.371398], [8.024213, 3.588873, 20.951993], [6.566053, 5.997183, 21.730097], [8.024213, 8.419217, 22.417087], [6.566053, 1.274692, 0.333305], [8.024213, 3.696726, 1.020296], [6.566053, 6.105035, 1.798399], [8.024213, 8.536388, 2.378995], [6.566053, 2.250326, 3.049241], [8.024213, 4.684976, 3.870492], [6.566053, 7.039216, 4.559619], [8.024213, 0.733896, 5.098607], [8.024213, 6.579051, 16.989356], [6.566053, 2.227644, 15.759791], [8.024213, 4.598527, 15.063931], [6.566053, 7.06246, 14.569688], [8.024213, 0.665099, 13.858661], [6.566053, 3.07793, 13.030464], [8.024213, 5.591557, 12.386317], [6.566053, 8.031318, 11.790418], [8.024213, 1.662591, 10.959975], [6.566053, 4.102352, 10.364076], [8.024213, 6.615979, 9.719929], [6.566053, 9.02881, 8.891731], [8.024213, 2.631449, 8.180705], [6.566053, 5.095382, 7.686462], [8.024213, 7.466265, 6.990602], [6.566053, 3.114858, 5.761037]]}, "relaxed_by_dft_angstrom": {"symbols": ["Au", "Au", "Au", "Au", "Au", "Au", "Au", "Au", "Au", "Au", "Au", "Au", "Au", "Au", "Au", "Au", "Au", "Au", "Au", "Au", "Au", "Au", "Au", "Au", "Au", "Au", "Au", "Au", "Au", "Au", "Au", "Au", "Au", "Au", "Au", "Au", "Au", "Au", "Au", "Au", "Au", "Au", "Au", "Au", "Au", "Au", "Au", "Au", "Au", "Au", "Au", "Au", "Au", "Au", "Au", "Au", "Au", "Au", "Au", "Au", "Au", "Au", "Au", "Au", "Au", "Au", "Au", "Au", "Au", "Au", "Au", "Au", "Au", "Au", "Au", "Au", "Au", "Au", "Au", "Au", "Au", "Au", "Au", "Au", "Au", "Au", "Au", "Au", "Au", "Au", "Au", "Au", "Au", "Au", "Au", "Au"], "cell": [[8.748961, 0.0, 0.0], [0.0, 8.748961, 0.0], [0.0, 0.874896, 22.723757]], "positions": [[0.733412, 8.955521, 17.629233], [2.191572, 2.656861, 18.177018], [0.733412, 5.007063, 18.882518], [2.191572, 7.455437, 19.694462], [0.733412, 1.166417, 20.348328], [2.191572, 3.591299, 20.96301], [0.733412, 6.002419, 21.722182], [2.191572, 8.431066, 22.413244], [0.733412, 1.262843, 0.337149], [2.191572, 3.69149, 1.02821], [0.733412, 6.10261, 1.787383], [2.191572, 8.527492, 2.402065], [0.733412, 2.238472, 3.055931], [2.191572, 4.686846, 3.867875], [0.733412, 7.037048, 4.573375], [2.191572, 0.738388, 5.12116], [2.191572, 6.568374, 16.993431], [0.733412, 2.22723, 15.748321], [2.191572, 4.59751, 15.075037], [0.733412, 7.068918, 14.577137], [2.191572, 0.666951, 13.856788], [0.733412, 3.088457, 13.025806], [2.191572, 5.590352, 12.39871], [0.733412, 8.030089, 11.785881], [2.191572, 1.66382, 10.964511], [0.733412, 4.103557, 10.351683], [2.191572, 6.605452, 9.724587], [0.733412, 9.026958, 8.893605], [2.191572, 2.624991, 8.173255], [0.733412, 5.096399, 7.675355], [2.191572, 7.466679, 7.002071], [0.733412, 3.125535, 5.756962], [3.649732, 8.955521, 17.629233], [5.107893, 2.656861, 18.177018], [3.649732, 5.007063, 18.882518], [5.107893, 7.455437, 19.694462], [3.649732, 1.166417, 20.348328], [5.107893, 3.591299, 20.96301], [3.649732, 6.002419, 21.722182], [5.107893, 8.431066, 22.413244], [3.649732, 1.262843, 0.337149], [5.107893, 3.69149, 1.02821], [3.649732, 6.10261, 1.787383], [5.107893, 8.527492, 2.402065], [3.649732, 2.238472, 3.055931], [5.107893, 4.686846, 3.867875], [3.649732, 7.037048, 4.573375], [5.107893, 0.738388, 5.12116], [5.107893, 6.568374, 16.993431], [3.649732, 2.22723, 15.748321], [5.107893, 4.59751, 15.075037], [3.649732, 7.068918, 14.577137], [5.107893, 0.666951, 13.856788], [3.649732, 3.088457, 13.025806], [5.107893, 5.590352, 12.39871], [3.649732, 8.030089, 11.785881], [5.107893, 1.66382, 10.964511], [3.649732, 4.103557, 10.351683], [5.107893, 6.605452, 9.724587], [3.649732, 9.026958, 8.893605], [5.107893, 2.624991, 8.173255], [3.649732, 5.096399, 7.675355], [5.107893, 7.466679, 7.002071], [3.649732, 3.125535, 5.756962], [6.566053, 8.955521, 17.629233], [8.024213, 2.656861, 18.177018], [6.566053, 5.007063, 18.882518], [8.024213, 7.455437, 19.694462], [6.566053, 1.166417, 20.348328], [8.024213, 3.591299, 20.96301], [6.566053, 6.002419, 21.722182], [8.024213, 8.431066, 22.413244], [6.566053, 1.262843, 0.337149], [8.024213, 3.69149, 1.02821], [6.566053, 6.10261, 1.787383], [8.024213, 8.527492, 2.402065], [6.566053, 2.238472, 3.055931], [8.024213, 4.686846, 3.867875], [6.566053, 7.037048, 4.573375], [8.024213, 0.738388, 5.12116], [8.024213, 6.568374, 16.993431], [6.566053, 2.22723, 15.748321], [8.024213, 4.59751, 15.075037], [6.566053, 7.068918, 14.577137], [8.024213, 0.666951, 13.856788], [6.566053, 3.088457, 13.025806], [8.024213, 5.590352, 12.39871], [6.566053, 8.030089, 11.785881], [8.024213, 1.66382, 10.964511], [6.566053, 4.103557, 10.351683], [8.024213, 6.605452, 9.724587], [6.566053, 9.026958, 8.893605], [8.024213, 2.624991, 8.173255], [6.566053, 5.096399, 7.675355], [8.024213, 7.466679, 7.002071], [6.566053, 3.125535, 5.756962]]}}, {"cell": "Σ9(221) tilt boundary with one Se", "site": "in place of one Au, 1.0 Å from site 4, with like sites only 2.92 Å apart, 5 neighbours at 2.63–2.74 Å and the next at 3.11", "energy_from_the_grain_eV": -0.473, "k_mesh": [4, 4, 2], "energy_eV": -1256007.5775865952, "stress_GPa": [[1.2561, -0.0, -0.0], [-0.0, 0.3195, 0.0288], [-0.0, 0.0288, -0.2778]], "total_site_moment_bohr_magnetons": 0.0, "start_made_by": "relaxation in the learned potential PET-OMat", "start_angstrom": {"symbols": ["Au", "Au", "Au", "Au", "Au", "Au", "Au", "Au", "Au", "Au", "Au", "Au", "Au", "Au", "Au", "Au", "Au", "Au", "Au", "Au", "Au", "Au", "Au", "Au", "Au", "Au", "Au", "Au", "Se", "Au", "Au", "Au", "Au", "Au", "Au", "Au", "Au", "Au", "Au", "Au", "Au", "Au", "Au", "Au", "Au", "Au", "Au", "Au", "Au", "Au", "Au", "Au", "Au", "Au", "Au", "Au", "Au", "Au", "Au", "Au", "Au", "Au", "Au", "Au", "Au", "Au", "Au", "Au", "Au", "Au", "Au", "Au", "Au", "Au", "Au", "Au", "Au", "Au", "Au", "Au", "Au", "Au", "Au", "Au", "Au", "Au", "Au", "Au", "Au", "Au", "Au", "Au", "Au", "Au", "Au", "Au"], "cell": [[8.748961, 0.0, 0.0], [0.0, 8.748961, 0.0], [0.0, 0.874896, 22.723757]], "positions": [[0.735616, 8.973486, 17.646391], [2.192516, 2.681086, 18.181454], [0.73531, 5.029024, 18.8892], [2.192516, 7.481483, 19.711926], [0.735824, 1.191197, 20.355087], [2.192516, 3.615096, 20.966963], [0.736298, 6.029542, 21.721437], [2.192516, 8.475369, 22.442519], [0.736927, 1.281552, 0.342334], [2.192516, 3.713387, 1.020419], [0.736594, 6.138601, 1.769065], [2.192516, 8.563075, 2.470845], [0.733238, 2.259523, 3.048501], [2.192516, 4.726402, 3.82637], [0.720021, 7.050094, 4.57626], [2.192516, 0.735926, 5.153384], [2.192516, 6.594396, 17.001022], [0.730939, 2.230824, 15.760519], [2.192516, 4.597881, 15.112695], [0.73099, 7.062329, 14.577949], [2.192516, 0.656377, 13.89439], [0.733818, 3.086425, 13.050403], [2.192516, 5.5643, 12.433081], [0.738236, 8.017601, 11.804384], [2.192516, 1.650541, 10.995145], [0.750228, 4.058461, 10.367935], [2.192516, 6.530005, 9.762709], [0.712662, 8.93924, 8.978493], [2.192516, 1.961009, 7.506482], [0.728482, 5.079256, 7.738072], [2.192516, 7.358521, 7.002292], [0.658409, 3.261785, 5.702289], [3.649416, 8.973486, 17.646391], [5.10816, 2.677254, 18.186294], [3.649723, 5.029024, 18.8892], [5.107436, 7.479555, 19.703316], [3.649208, 1.191197, 20.355087], [5.109867, 3.613345, 20.967084], [3.648734, 6.029542, 21.721437], [5.109734, 8.458906, 22.418167], [3.648105, 1.281552, 0.342334], [5.110896, 3.710772, 1.014993], [3.648438, 6.138601, 1.769065], [5.107408, 8.551441, 2.410837], [3.651795, 2.259523, 3.048501], [5.123281, 4.719617, 3.829192], [3.665011, 7.050094, 4.57626], [5.11285, 0.766875, 5.119858], [5.104365, 6.58963, 17.005594], [3.654093, 2.230824, 15.760519], [5.108806, 4.604564, 15.106262], [3.654042, 7.062329, 14.577949], [5.107831, 0.671821, 13.869306], [3.651214, 3.086425, 13.050403], [5.114477, 5.587046, 12.43051], [3.646797, 8.017601, 11.804384], [5.111492, 1.665121, 10.983462], [3.634804, 4.058461, 10.367935], [5.123888, 6.581985, 9.753821], [3.67237, 8.93924, 8.978493], [5.095968, 2.6483, 8.212574], [3.65655, 5.079256, 7.738072], [5.117155, 7.476465, 7.00229], [3.726623, 3.261785, 5.702289], [6.566997, 8.971284, 17.641827], [8.025834, 2.677254, 18.186294], [6.566997, 5.027824, 18.886193], [8.026557, 7.479555, 19.703316], [6.566997, 1.191051, 20.353734], [8.024127, 3.613345, 20.967084], [6.566997, 6.029207, 21.716735], [8.024259, 8.458906, 22.418167], [6.566997, 1.27977, 0.344444], [8.023098, 3.710772, 1.014993], [6.566997, 6.130048, 1.782144], [8.026585, 8.551441, 2.410837], [6.566997, 2.261687, 3.058298], [8.010712, 4.719617, 3.829192], [6.566997, 7.064546, 4.579931], [8.021143, 0.766875, 5.119858], [8.029629, 6.58963, 17.005594], [6.566997, 2.233975, 15.761748], [8.025187, 4.604564, 15.106262], [6.566997, 7.085902, 14.603739], [8.026163, 0.671821, 13.869306], [6.566997, 3.096003, 13.050844], [8.019516, 5.587046, 12.43051], [6.566997, 8.032696, 11.805192], [8.022502, 1.665121, 10.983462], [6.566997, 4.108104, 10.374872], [8.010105, 6.581985, 9.753821], [6.566997, 9.040038, 8.893651], [8.038025, 2.6483, 8.212574], [6.566997, 5.103578, 7.692005], [8.016838, 7.476465, 7.00229], [6.566997, 3.137833, 5.776818]]}, "relaxed_by_dft_angstrom": {"symbols": ["Au", "Au", "Au", "Au", "Au", "Au", "Au", "Au", "Au", "Au", "Au", "Au", "Au", "Au", "Au", "Au", "Au", "Au", "Au", "Au", "Au", "Au", "Au", "Au", "Au", "Au", "Au", "Au", "Se", "Au", "Au", "Au", "Au", "Au", "Au", "Au", "Au", "Au", "Au", "Au", "Au", "Au", "Au", "Au", "Au", "Au", "Au", "Au", "Au", "Au", "Au", "Au", "Au", "Au", "Au", "Au", "Au", "Au", "Au", "Au", "Au", "Au", "Au", "Au", "Au", "Au", "Au", "Au", "Au", "Au", "Au", "Au", "Au", "Au", "Au", "Au", "Au", "Au", "Au", "Au", "Au", "Au", "Au", "Au", "Au", "Au", "Au", "Au", "Au", "Au", "Au", "Au", "Au", "Au", "Au", "Au"], "cell": [[8.748961, 0.0, 0.0], [0.0, 8.748961, 0.0], [0.0, 0.874896, 22.723757]], "positions": [[0.735452, 8.975557, 17.646347], [2.192516, 2.679084, 18.19078], [0.735029, 5.027684, 18.891897], [2.192516, 7.478956, 19.711854], [0.734868, 1.187895, 20.358523], [2.192516, 3.613167, 20.970167], [0.734086, 6.025743, 21.721878], [2.192516, 8.467491, 22.434151], [0.736588, 1.289144, 0.340906], [2.192516, 3.71559, 1.025399], [0.737464, 6.13114, 1.76599], [2.192516, 8.55571, 2.440704], [0.735754, 2.264699, 3.058134], [2.192516, 4.712867, 3.847618], [0.714079, 7.038799, 4.559767], [2.192516, 0.703857, 5.102391], [2.192516, 6.594161, 17.005925], [0.730205, 2.240784, 15.767286], [2.192516, 4.604882, 15.107406], [0.729548, 7.060008, 14.581424], [2.192516, 0.656257, 13.908264], [0.737997, 3.080992, 13.052844], [2.192516, 5.571426, 12.430502], [0.741654, 8.022935, 11.809262], [2.192516, 1.652638, 10.98525], [0.756432, 4.060316, 10.379282], [2.192516, 6.5486, 9.758072], [0.701982, 8.943598, 8.986767], [2.192516, 1.897755, 7.45026], [0.731535, 5.079853, 7.756265], [2.192516, 7.347488, 6.989941], [0.636838, 3.265734, 5.719402], [3.64958, 8.975557, 17.646347], [5.107355, 2.679429, 18.187671], [3.650003, 5.027684, 18.891897], [5.107909, 7.478604, 19.702152], [3.650164, 1.187895, 20.358523], [5.110905, 3.61515, 20.966105], [3.650946, 6.025743, 21.721878], [5.109946, 8.459683, 22.410845], [3.648444, 1.289144, 0.340906], [5.111673, 3.711874, 1.018108], [3.647569, 6.13114, 1.76599], [5.104492, 8.554879, 2.397272], [3.649279, 2.264699, 3.058134], [5.129628, 4.720284, 3.824037], [3.670953, 7.038799, 4.559767], [5.111239, 0.760254, 5.110133], [5.10213, 6.591304, 17.006957], [3.654827, 2.240784, 15.767286], [5.113738, 4.607397, 15.102118], [3.655485, 7.060008, 14.581424], [5.105193, 0.670717, 13.872209], [3.647035, 3.080992, 13.052844], [5.113571, 5.589222, 12.429975], [3.643378, 8.022935, 11.809262], [5.11004, 1.664861, 10.984357], [3.6286, 4.060316, 10.379282], [5.124781, 6.590312, 9.756406], [3.68305, 8.943598, 8.986767], [5.10326, 2.663788, 8.232872], [3.653497, 5.079853, 7.756265], [5.116812, 7.477157, 6.99688], [3.748194, 3.265734, 5.719402], [6.566997, 8.9729, 17.644275], [8.026638, 2.679429, 18.187671], [6.566997, 5.030462, 18.885877], [8.026084, 7.478604, 19.702152], [6.566997, 1.195971, 20.351946], [8.023088, 3.61515, 20.966105], [6.566997, 6.029243, 21.720042], [8.024048, 8.459683, 22.410845], [6.566997, 1.286301, 0.344321], [8.02232, 3.711874, 1.018108], [6.566997, 6.135367, 1.77191], [8.029501, 8.554879, 2.397272], [6.566997, 2.262899, 3.058462], [8.004366, 4.720284, 3.824037], [6.566997, 7.072687, 4.565982], [8.022755, 0.760254, 5.110133], [8.031863, 6.591304, 17.006957], [6.566997, 2.232755, 15.763886], [8.020256, 4.607397, 15.102118], [6.566997, 7.091888, 14.608975], [8.028801, 0.670717, 13.872209], [6.566997, 3.087347, 13.051117], [8.020423, 5.589222, 12.429975], [6.566997, 8.032381, 11.813601], [8.023953, 1.664861, 10.984357], [6.566997, 4.111548, 10.390129], [8.009212, 6.590312, 9.756406], [6.566997, 9.045978, 8.886237], [8.030734, 2.663788, 8.232872], [6.566997, 5.106392, 7.700918], [8.017181, 7.477157, 6.99688], [6.566997, 3.128031, 5.783126]]}}, {"cell": "Σ9(221) tilt boundary with one Se", "site": "in place of one Au, 0.2 Å from site 3, with like sites only 2.92 Å apart, 10 neighbours at 2.63–3.10 Å and the next at 3.76", "energy_from_the_grain_eV": -0.445, "k_mesh": [4, 4, 2], "energy_eV": -1256007.5553277873, "stress_GPa": [[1.4483, 0.0014, 0.0001], [0.0014, 0.522, -0.0182], [0.0001, -0.0182, -0.0272]], "total_site_moment_bohr_magnetons": 0.0, "start_made_by": "relaxation in the learned potential PET-OMat", "start_angstrom": {"symbols": ["Au", "Au", "Au", "Au", "Au", "Au", "Au", "Au", "Au", "Au", "Au", "Au", "Au", "Au", "Au", "Au", "Au", "Au", "Au", "Au", "Au", "Au", "Au", "Au", "Au", "Au", "Au", "Au", "Au", "Au", "Au", "Au", "Au", "Au", "Au", "Au", "Au", "Au", "Au", "Au", "Au", "Au", "Au", "Au", "Au", "Au", "Au", "Au", "Au", "Au", "Au", "Au", "Au", "Au", "Au", "Au", "Au", "Au", "Au", "Au", "Au", "Au", "Au", "Au", "Au", "Au", "Au", "Au", "Au", "Au", "Au", "Au", "Au", "Au", "Au", "Au", "Au", "Au", "Au", "Au", "Au", "Au", "Se", "Au", "Au", "Au", "Au", "Au", "Au", "Au", "Au", "Au", "Au", "Au", "Au", "Au"], "cell": [[8.748961, 0.0, 0.0], [0.0, 8.748961, 0.0], [0.0, 0.874896, 22.723757]], "positions": [[0.737024, 8.959998, 17.629309], [2.184567, 2.660226, 18.182279], [0.730937, 5.004866, 18.900406], [2.190674, 7.455958, 19.704369], [0.736655, 1.165584, 20.356073], [2.195668, 3.587191, 20.973471], [0.735297, 5.998723, 21.731516], [2.194157, 8.426963, 22.42059], [0.737362, 1.257856, 0.345518], [2.195543, 3.686905, 1.034171], [0.736342, 6.098771, 1.792694], [2.194295, 8.520874, 2.410456], [0.735879, 2.230155, 3.061991], [2.192976, 4.682787, 3.868625], [0.732672, 7.030442, 4.580588], [2.192535, 0.733316, 5.129076], [2.199223, 6.569624, 17.010545], [0.735213, 2.226194, 15.748774], [2.205506, 4.595081, 15.084232], [0.767336, 7.185525, 14.609061], [2.202614, 0.695689, 13.843126], [0.756279, 3.080702, 13.002528], [2.190884, 5.602702, 12.415139], [0.732746, 8.036663, 11.786808], [2.200749, 1.664221, 10.933791], [0.737606, 4.113255, 10.350184], [2.192386, 6.604098, 9.730693], [0.730826, 9.016844, 8.890813], [2.190697, 2.618795, 8.166819], [0.733252, 5.089531, 7.675607], [2.189507, 7.454579, 7.003564], [0.733356, 3.12181, 5.75566], [3.646052, 8.962384, 17.64272], [5.110461, 2.65958, 18.182656], [3.64716, 5.000786, 18.887601], [5.110013, 7.45646, 19.702344], [3.651199, 1.164824, 20.355613], [5.106783, 3.587127, 20.97357], [3.652805, 6.000162, 21.726806], [5.111789, 8.427158, 22.419713], [3.653238, 1.255109, 0.346204], [5.110855, 3.686074, 1.034214], [3.653692, 6.098474, 1.790218], [5.111983, 8.52165, 2.410515], [3.652597, 2.231339, 3.060786], [5.109907, 4.683054, 3.868484], [3.650694, 7.032668, 4.576067], [5.108983, 0.733417, 5.129771], [5.095236, 6.568275, 17.009087], [3.650245, 2.225277, 15.763043], [5.081083, 4.598166, 15.082333], [3.648217, 7.084273, 14.585629], [5.100169, 0.696571, 13.843424], [3.650467, 3.088519, 13.016583], [5.111349, 5.602938, 12.417318], [3.651015, 8.035657, 11.784764], [5.101906, 1.664455, 10.935853], [3.651081, 4.118712, 10.354576], [5.109552, 6.603957, 9.731306], [3.650041, 9.015815, 8.877041], [5.108947, 2.618723, 8.167588], [3.650197, 5.089382, 7.678064], [5.110249, 7.45431, 7.003674], [3.650432, 3.12476, 5.755549], [6.554959, 8.961839, 17.623812], [8.021937, 2.644291, 18.187512], [6.563066, 5.004003, 18.900893], [8.024166, 7.461282, 19.704022], [6.565812, 1.165615, 20.354539], [8.025826, 3.586542, 20.973787], [6.568874, 5.999042, 21.731561], [8.027338, 8.427714, 22.417869], [6.569627, 1.257229, 0.344992], [8.027435, 3.685467, 1.035117], [6.569649, 6.098952, 1.792621], [8.027728, 8.521676, 2.410228], [6.569625, 2.229978, 3.06187], [8.025338, 4.681598, 3.86862], [6.569025, 7.031638, 4.579907], [8.025307, 0.729469, 5.135634], [8.018812, 6.596854, 17.029712], [6.56305, 2.23908, 15.748198], [8.057602, 4.813378, 15.094156], [6.529206, 7.173523, 14.606821], [8.021166, 0.729601, 13.830232], [6.544661, 3.088803, 13.009661], [8.025713, 5.583156, 12.444022], [6.568398, 8.035269, 11.787964], [8.023761, 1.671425, 10.948966], [6.563384, 4.112657, 10.352357], [8.025117, 6.587766, 9.758077], [6.56892, 9.016878, 8.891164], [8.024261, 2.618106, 8.17084], [6.566616, 5.089246, 7.676842], [8.024298, 7.451309, 7.018014], [6.566799, 3.122307, 5.756029]]}, "relaxed_by_dft_angstrom": {"symbols": ["Au", "Au", "Au", "Au", "Au", "Au", "Au", "Au", "Au", "Au", "Au", "Au", "Au", "Au", "Au", "Au", "Au", "Au", "Au", "Au", "Au", "Au", "Au", "Au", "Au", "Au", "Au", "Au", "Au", "Au", "Au", "Au", "Au", "Au", "Au", "Au", "Au", "Au", "Au", "Au", "Au", "Au", "Au", "Au", "Au", "Au", "Au", "Au", "Au", "Au", "Au", "Au", "Au", "Au", "Au", "Au", "Au", "Au", "Au", "Au", "Au", "Au", "Au", "Au", "Au", "Au", "Au", "Au", "Au", "Au", "Au", "Au", "Au", "Au", "Au", "Au", "Au", "Au", "Au", "Au", "Au", "Au", "Se", "Au", "Au", "Au", "Au", "Au", "Au", "Au", "Au", "Au", "Au", "Au", "Au", "Au"], "cell": [[8.748961, 0.0, 0.0], [0.0, 8.748961, 0.0], [0.0, 0.874896, 22.723757]], "positions": [[0.740615, 8.959453, 17.648767], [2.188461, 2.653003, 18.196511], [0.732356, 5.003956, 18.886699], [2.190754, 7.44706, 19.702404], [0.734668, 1.162953, 20.368081], [2.194769, 3.590435, 20.971622], [0.735045, 5.995891, 21.734563], [2.194217, 8.422514, 22.421783], [0.73604, 1.264632, 0.344322], [2.19533, 3.691042, 1.036014], [0.735473, 6.102567, 1.796774], [2.19414, 8.52563, 2.403833], [0.735994, 2.233501, 3.061957], [2.19207, 4.681441, 3.876621], [0.732609, 7.031511, 4.578608], [2.192292, 0.727788, 5.126948], [2.201706, 6.567778, 16.998293], [0.743798, 2.206476, 15.754838], [2.200783, 4.596196, 15.068041], [0.780642, 7.202987, 14.600064], [2.208592, 0.711294, 13.829171], [0.753727, 3.082188, 13.008885], [2.193479, 5.60766, 12.404929], [0.727673, 8.030576, 11.788737], [2.198938, 1.666452, 10.936142], [0.73565, 4.108521, 10.355496], [2.191951, 6.605233, 9.725776], [0.730295, 9.01555, 8.89712], [2.19163, 2.617465, 8.167675], [0.733664, 5.085065, 7.679584], [2.190164, 7.456077, 7.003824], [0.731655, 3.114843, 5.757435], [3.649436, 8.960299, 17.646995], [5.109258, 2.651984, 18.198166], [3.649671, 5.002546, 18.885975], [5.109407, 7.447577, 19.701501], [3.650177, 1.156079, 20.364608], [5.106386, 3.590093, 20.972504], [3.65129, 6.000261, 21.731869], [5.109153, 8.422483, 22.421919], [3.652081, 1.261344, 0.342353], [5.108827, 3.691038, 1.03639], [3.652108, 6.09917, 1.801811], [5.11053, 8.525522, 2.40413], [3.652097, 2.231153, 3.060405], [5.111182, 4.681442, 3.87673], [3.651361, 7.029183, 4.576828], [5.110318, 0.727815, 5.12759], [5.09815, 6.566203, 16.997039], [3.649349, 2.237142, 15.771748], [5.083285, 4.599427, 15.066223], [3.64776, 7.092366, 14.577972], [5.09287, 0.711868, 13.830721], [3.64991, 3.10072, 13.013703], [5.108908, 5.606689, 12.406083], [3.650864, 8.039221, 11.775821], [5.103178, 1.666572, 10.938], [3.651107, 4.120151, 10.349105], [5.109096, 6.604687, 9.726361], [3.650662, 9.01895, 8.880486], [5.109554, 2.617567, 8.168284], [3.650261, 5.088103, 7.671439], [5.111079, 7.455815, 7.004237], [3.651307, 3.110171, 5.75658], [6.556947, 8.962376, 17.644862], [8.023768, 2.649709, 18.179349], [6.566094, 5.002682, 18.887622], [8.0241, 7.447735, 19.706454], [6.566078, 1.16232, 20.36777], [8.025163, 3.588575, 20.96748], [6.567137, 5.995978, 21.734256], [8.026151, 8.422584, 22.418362], [6.568038, 1.264395, 0.34446], [8.026393, 3.69019, 1.035227], [6.568909, 6.102529, 1.796613], [8.026892, 8.528805, 2.402568], [6.568274, 2.233317, 3.062333], [8.026024, 4.681931, 3.870671], [6.569709, 7.031642, 4.578531], [8.02584, 0.722198, 5.132795], [8.020097, 6.621564, 17.015054], [6.553313, 2.220246, 15.754903], [8.054767, 4.809804, 15.107654], [6.514476, 7.190151, 14.596539], [8.019723, 0.727187, 13.832567], [6.547152, 3.089824, 13.015641], [8.025478, 5.58108, 12.440609], [6.572656, 8.030534, 11.788553], [8.024275, 1.67431, 10.955189], [6.565777, 4.107062, 10.357053], [8.025006, 6.584914, 9.756989], [6.570657, 9.015376, 8.897387], [8.02521, 2.612328, 8.16946], [6.567074, 5.084819, 7.68055], [8.024952, 7.449166, 7.01733], [6.570702, 3.114968, 5.757706]]}}, {"cell": "Σ9(221) tilt boundary with one Se", "site": "in place of one Au, 0.5 Å from site 6, with like sites only 2.92 Å apart, 11 neighbours at 2.66–3.46 Å and the next at 3.72", "energy_from_the_grain_eV": -0.378, "k_mesh": [4, 4, 2], "energy_eV": -1256007.4867356247, "stress_GPa": [[1.3294, -0.0, -0.0], [-0.0, 0.4926, -0.0689], [-0.0, -0.0689, -0.0866]], "total_site_moment_bohr_magnetons": 0.0, "start_made_by": "relaxation in the learned potential PET-OMat", "start_angstrom": {"symbols": ["Au", "Au", "Au", "Au", "Au", "Au", "Au", "Au", "Au", "Au", "Au", "Au", "Au", "Au", "Au", "Au", "Au", "Au", "Au", "Au", "Au", "Au", "Au", "Au", "Au", "Au", "Au", "Au", "Au", "Au", "Au", "Au", "Au", "Au", "Au", "Au", "Au", "Au", "Au", "Au", "Au", "Au", "Au", "Au", "Au", "Au", "Au", "Au", "Au", "Au", "Au", "Au", "Au", "Au", "Au", "Au", "Au", "Au", "Au", "Au", "Au", "Au", "Au", "Au", "Au", "Au", "Se", "Au", "Au", "Au", "Au", "Au", "Au", "Au", "Au", "Au", "Au", "Au", "Au", "Au", "Au", "Au", "Au", "Au", "Au", "Au", "Au", "Au", "Au", "Au", "Au", "Au", "Au", "Au", "Au", "Au"], "cell": [[8.748961, 0.0, 0.0], [0.0, 8.748961, 0.0], [0.0, 0.874896, 22.723757]], "positions": [[0.732284, 8.955987, 17.633742], [2.192516, 2.664008, 18.172385], [0.755831, 5.033684, 18.92167], [2.192516, 7.489107, 19.709132], [0.742754, 1.203728, 20.371891], [2.192516, 3.619449, 20.991388], [0.725321, 6.028365, 21.73027], [2.192516, 8.454877, 22.428547], [0.736832, 1.279583, 0.365347], [2.192516, 3.714899, 1.04078], [0.736582, 6.120358, 1.794952], [2.192516, 8.542408, 2.425156], [0.733984, 2.257515, 3.070663], [2.192516, 4.706976, 3.878907], [0.734279, 7.057245, 4.580614], [2.192516, 0.758789, 5.140654], [2.192516, 6.59037, 16.993524], [0.743366, 2.205151, 15.722189], [2.192516, 4.589759, 15.095931], [0.73409, 7.050741, 14.569419], [2.192516, 0.645737, 13.831844], [0.737772, 3.081652, 13.022441], [2.192516, 5.58219, 12.406284], [0.731704, 8.020681, 11.777806], [2.192516, 1.660053, 10.959587], [0.734353, 4.102685, 10.357074], [2.192516, 6.607403, 9.729358], [0.732968, 9.032284, 8.894712], [2.192516, 2.629421, 8.174547], [0.734869, 5.104688, 7.687768], [2.192516, 7.47327, 7.007683], [0.733139, 3.14646, 5.763656], [3.652749, 8.955987, 17.633742], [5.053198, 2.601981, 18.166233], [3.629202, 5.033684, 18.92167], [5.107178, 7.494829, 19.716146], [3.642279, 1.203728, 20.371891], [5.111645, 3.612754, 21.002194], [3.659712, 6.028365, 21.73027], [5.111306, 8.45202, 22.431956], [3.648201, 1.279583, 0.365347], [5.112835, 3.716031, 1.045396], [3.648451, 6.120358, 1.794952], [5.108389, 8.544849, 2.420848], [3.651049, 2.257515, 3.070663], [5.108725, 4.70692, 3.876114], [3.650754, 7.057245, 4.580614], [5.109095, 0.756777, 5.139364], [5.081573, 6.569987, 17.000587], [3.641667, 2.205151, 15.722189], [5.107335, 4.581416, 15.073107], [3.650942, 7.050741, 14.569419], [5.10785, 0.646923, 13.848965], [3.647261, 3.081652, 13.022441], [5.110946, 5.584012, 12.401977], [3.653329, 8.020681, 11.777806], [5.111046, 1.661397, 10.96827], [3.65068, 4.102685, 10.357074], [5.110509, 6.607196, 9.728585], [3.652064, 9.032284, 8.894712], [5.108641, 2.631322, 8.178253], [3.650164, 5.104688, 7.687768], [5.107763, 7.47236, 7.007942], [3.651893, 3.14646, 5.763656], [6.566997, 8.921263, 17.639723], [8.080795, 2.601981, 18.166233], [6.566997, 4.736358, 18.577678], [8.026815, 7.494829, 19.716146], [6.566997, 1.196427, 20.359019], [8.022349, 3.612754, 21.002194], [6.566997, 6.024091, 21.712899], [8.022688, 8.45202, 22.431956], [6.566997, 1.275964, 0.3598], [8.021158, 3.716031, 1.045396], [6.566997, 6.12437, 1.802686], [8.025605, 8.544849, 2.420848], [6.566997, 2.254852, 3.071188], [8.025268, 4.70692, 3.876114], [6.566997, 7.055948, 4.585089], [8.024898, 0.756777, 5.139364], [8.052421, 6.569987, 17.000587], [6.566997, 2.182689, 15.740968], [8.026659, 4.581416, 15.073107], [6.566997, 7.050241, 14.587095], [8.026143, 0.646923, 13.848965], [6.566997, 3.079349, 13.034414], [8.023047, 5.584012, 12.401977], [6.566997, 8.022991, 11.78529], [8.022948, 1.661397, 10.96827], [6.566997, 4.100276, 10.360124], [8.023485, 6.607196, 9.728585], [6.566997, 9.033705, 8.892675], [8.025353, 2.631322, 8.178253], [6.566997, 5.104718, 7.688221], [8.026231, 7.47236, 7.007942], [6.566997, 3.146561, 5.764743]]}, "relaxed_by_dft_angstrom": {"symbols": ["Au", "Au", "Au", "Au", "Au", "Au", "Au", "Au", "Au", "Au", "Au", "Au", "Au", "Au", "Au", "Au", "Au", "Au", "Au", "Au", "Au", "Au", "Au", "Au", "Au", "Au", "Au", "Au", "Au", "Au", "Au", "Au", "Au", "Au", "Au", "Au", "Au", "Au", "Au", "Au", "Au", "Au", "Au", "Au", "Au", "Au", "Au", "Au", "Au", "Au", "Au", "Au", "Au", "Au", "Au", "Au", "Au", "Au", "Au", "Au", "Au", "Au", "Au", "Au", "Au", "Au", "Se", "Au", "Au", "Au", "Au", "Au", "Au", "Au", "Au", "Au", "Au", "Au", "Au", "Au", "Au", "Au", "Au", "Au", "Au", "Au", "Au", "Au", "Au", "Au", "Au", "Au", "Au", "Au", "Au", "Au"], "cell": [[8.748961, 0.0, 0.0], [0.0, 8.748961, 0.0], [0.0, 0.874896, 22.723757]], "positions": [[0.735528, 8.96172, 17.647642], [2.192516, 2.668038, 18.184049], [0.756367, 5.032009, 18.931974], [2.192516, 7.474032, 19.7135], [0.740067, 1.194297, 20.382495], [2.192516, 3.610846, 20.990596], [0.719951, 6.018609, 21.730848], [2.192516, 8.44036, 22.424851], [0.737333, 1.281704, 0.36371], [2.192516, 3.722156, 1.03552], [0.738233, 6.126232, 1.79757], [2.192516, 8.54932, 2.41511], [0.734457, 2.26272, 3.066285], [2.192516, 4.705695, 3.878867], [0.733904, 7.055025, 4.576954], [2.192516, 0.752349, 5.129984], [2.192516, 6.593766, 16.999692], [0.738777, 2.215199, 15.732926], [2.192516, 4.596418, 15.095288], [0.737051, 7.055956, 14.562356], [2.192516, 0.65477, 13.842557], [0.736852, 3.081348, 13.028042], [2.192516, 5.581814, 12.40291], [0.734392, 8.024776, 11.779159], [2.192516, 1.663753, 10.959689], [0.734396, 4.102003, 10.358012], [2.192516, 6.604635, 9.725519], [0.731923, 9.025069, 8.899421], [2.192516, 2.620793, 8.172919], [0.736419, 5.098719, 7.684273], [2.192516, 7.473383, 7.003305], [0.733959, 3.137226, 5.760122], [3.649505, 8.96172, 17.647642], [5.044285, 2.605506, 18.180561], [3.628665, 5.032009, 18.931974], [5.11253, 7.479944, 19.720777], [3.644966, 1.194297, 20.382495], [5.115817, 3.609036, 21.006085], [3.665082, 6.018609, 21.730848], [5.113111, 8.441604, 22.434835], [3.6477, 1.281704, 0.36371], [5.113813, 3.722441, 1.0471], [3.6468, 6.126232, 1.79757], [5.106352, 8.552775, 2.414732], [3.650576, 2.26272, 3.066285], [5.105998, 4.705761, 3.87578], [3.651129, 7.055025, 4.576954], [5.109007, 0.751728, 5.135335], [5.065853, 6.59662, 16.992763], [3.646256, 2.215199, 15.732926], [5.110632, 4.589769, 15.070313], [3.647982, 7.055956, 14.562356], [5.108042, 0.650561, 13.850291], [3.648181, 3.081348, 13.028042], [5.111434, 5.586515, 12.397004], [3.650641, 8.024776, 11.779159], [5.109698, 1.662234, 10.96621], [3.650637, 4.102003, 10.358012], [5.109457, 6.602425, 9.726222], [3.653109, 9.025069, 8.899421], [5.107734, 2.623782, 8.173116], [3.648614, 5.098719, 7.684273], [5.107751, 7.466912, 7.005], [3.651074, 3.137226, 5.760122], [6.566997, 8.934994, 17.663339], [8.089709, 2.605506, 18.180561], [6.566997, 4.759583, 18.492951], [8.021464, 7.479944, 19.720777], [6.566997, 1.189022, 20.376149], [8.018176, 3.609036, 21.006085], [6.566997, 6.013561, 21.718332], [8.020883, 8.441604, 22.434835], [6.566997, 1.281886, 0.360459], [8.02018, 3.722441, 1.0471], [6.566997, 6.132893, 1.815702], [8.027642, 8.552775, 2.414732], [6.566997, 2.25854, 3.068027], [8.027996, 4.705761, 3.87578], [6.566997, 7.055521, 4.582983], [8.024986, 0.751728, 5.135335], [8.068141, 6.59662, 16.992763], [6.566997, 2.184831, 15.745762], [8.023362, 4.589769, 15.070313], [6.566997, 7.052457, 14.580471], [8.025952, 0.650561, 13.850291], [6.566997, 3.078428, 13.033888], [8.02256, 5.586515, 12.397004], [6.566997, 8.026852, 11.781353], [8.024296, 1.662234, 10.96621], [6.566997, 4.095268, 10.357062], [8.024536, 6.602425, 9.726222], [6.566997, 9.026649, 8.893399], [8.026259, 2.623782, 8.173116], [6.566997, 5.098221, 7.686439], [8.026243, 7.466912, 7.005], [6.566997, 3.140395, 5.76112]]}}, {"cell": "Σ9(221) tilt boundary with one Se", "site": "interstitial, with like sites only 2.91 Å apart, 8 neighbours at 2.54–2.91 Å and the next at 3.59", "energy_from_the_grain_eV": -0.062, "k_mesh": [4, 4, 2], "energy_eV": -1269170.5426353212, "stress_GPa": [[0.0679, -0.0, -0.0], [-0.0, -1.0437, -0.1129], [-0.0, -0.1129, -1.7171]], "total_site_moment_bohr_magnetons": 0.0, "start_made_by": "relaxation in the learned potential PET-OMat", "start_angstrom": {"symbols": ["Au", "Au", "Au", "Au", "Au", "Au", "Au", "Au", "Au", "Au", "Au", "Au", "Au", "Au", "Au", "Au", "Au", "Au", "Au", "Au", "Au", "Au", "Au", "Au", "Au", "Au", "Au", "Au", "Au", "Au", "Au", "Au", "Au", "Au", "Au", "Au", "Au", "Au", "Au", "Au", "Au", "Au", "Au", "Au", "Au", "Au", "Au", "Au", "Au", "Au", "Au", "Au", "Au", "Au", "Au", "Au", "Au", "Au", "Au", "Au", "Au", "Au", "Au", "Au", "Au", "Au", "Au", "Au", "Au", "Au", "Au", "Au", "Au", "Au", "Au", "Au", "Au", "Au", "Au", "Au", "Au", "Au", "Au", "Au", "Au", "Au", "Au", "Au", "Au", "Au", "Au", "Au", "Au", "Au", "Au", "Au", "Se"], "cell": [[8.748961, 0.0, 0.0], [0.0, 8.748961, 0.0], [0.0, 0.874896, 22.723757]], "positions": [[0.733886, 8.953071, 17.617999], [2.189903, 2.647969, 18.191105], [0.733886, 4.998668, 18.883046], [2.181803, 7.454764, 19.677812], [0.733886, 1.17486, 20.333087], [2.186967, 3.585167, 20.962623], [0.733886, 5.994543, 21.716872], [2.176549, 8.432196, 22.372971], [0.733886, 1.255415, 0.346438], [2.194168, 3.675397, 1.006171], [0.733886, 6.107071, 1.771886], [2.156443, 8.526231, 2.385135], [0.733886, 2.25847, 3.07633], [2.205756, 4.685426, 3.806005], [0.733886, 6.996373, 4.648015], [2.142794, 0.779659, 5.18742], [2.187812, 6.567877, 17.004721], [0.733886, 2.240273, 15.773193], [2.190247, 4.598416, 15.109939], [0.733886, 7.070645, 14.603327], [2.188929, 0.669642, 13.906605], [0.733886, 3.103744, 13.066218], [2.188125, 5.601835, 12.445196], [0.733886, 8.044695, 11.838169], [2.17512, 1.68439, 11.037621], [0.733886, 4.125328, 10.389075], [2.184252, 6.64002, 9.793483], [0.733886, 9.031382, 8.944372], [2.158474, 2.62219, 8.209339], [0.733886, 5.149194, 7.720054], [2.215112, 7.497825, 7.041172], [0.733886, 3.23031, 5.765061], [3.648282, 8.945678, 17.608112], [5.108366, 2.646547, 18.180288], [3.644236, 4.995991, 18.8582], [5.108366, 7.449644, 19.664085], [3.644546, 1.154378, 20.307647], [5.108366, 3.574778, 20.911314], [3.635069, 5.995452, 21.658509], [5.108366, 8.413857, 22.345976], [3.634094, 1.21746, 0.283032], [5.108366, 3.598194, 0.853281], [3.624405, 6.106722, 1.675493], [5.108366, 8.506412, 2.320782], [3.588338, 2.141616, 3.014569], [5.108366, 4.455983, 3.41727], [3.54068, 7.186912, 4.415857], [5.108366, 0.763937, 5.04432], [5.108366, 6.568182, 16.999265], [3.646873, 2.23717, 15.773754], [5.108366, 4.596418, 15.113297], [3.647023, 7.067432, 14.602717], [5.108366, 0.664287, 13.9201], [3.647938, 3.097949, 13.083482], [5.108366, 5.607406, 12.452094], [3.651255, 8.044501, 11.844459], [5.108366, 1.675367, 11.059994], [3.650898, 4.091398, 10.445275], [5.108366, 6.627028, 9.78352], [3.60907, 9.08134, 9.025458], [5.108366, 2.614579, 8.228675], [3.57113, 5.07654, 7.871183], [5.108366, 7.778556, 7.161293], [3.609541, 3.05678, 5.78535], [6.568451, 8.945678, 17.608112], [8.026829, 2.647969, 18.191105], [6.572497, 4.995991, 18.8582], [8.034929, 7.454764, 19.677812], [6.572186, 1.154378, 20.307647], [8.029766, 3.585167, 20.962623], [6.581664, 5.995452, 21.658509], [8.040184, 8.432196, 22.372971], [6.582639, 1.21746, 0.283032], [8.022565, 3.675397, 1.006171], [6.592327, 6.106722, 1.675493], [8.06029, 8.526231, 2.385135], [6.628395, 2.141616, 3.014569], [8.010977, 4.685426, 3.806005], [6.676053, 7.186912, 4.415857], [8.073939, 0.779659, 5.18742], [8.028921, 6.567877, 17.004721], [6.56986, 2.23717, 15.773754], [8.026486, 4.598416, 15.109939], [6.56971, 7.067432, 14.602717], [8.027803, 0.669642, 13.906605], [6.568794, 3.097949, 13.083482], [8.028608, 5.601835, 12.445196], [6.565478, 8.044501, 11.844459], [8.041613, 1.68439, 11.037621], [6.565835, 4.091398, 10.445275], [8.032481, 6.64002, 9.793483], [6.607662, 9.08134, 9.025458], [8.058259, 2.62219, 8.209339], [6.645602, 5.07654, 7.871183], [8.001621, 7.497825, 7.041172], [6.607192, 3.05678, 5.78535], [5.108366, 5.516039, 5.748674]]}, "relaxed_by_dft_angstrom": {"symbols": ["Au", "Au", "Au", "Au", "Au", "Au", "Au", "Au", "Au", "Au", "Au", "Au", "Au", "Au", "Au", "Au", "Au", "Au", "Au", "Au", "Au", "Au", "Au", "Au", "Au", "Au", "Au", "Au", "Au", "Au", "Au", "Au", "Au", "Au", "Au", "Au", "Au", "Au", "Au", "Au", "Au", "Au", "Au", "Au", "Au", "Au", "Au", "Au", "Au", "Au", "Au", "Au", "Au", "Au", "Au", "Au", "Au", "Au", "Au", "Au", "Au", "Au", "Au", "Au", "Au", "Au", "Au", "Au", "Au", "Au", "Au", "Au", "Au", "Au", "Au", "Au", "Au", "Au", "Au", "Au", "Au", "Au", "Au", "Au", "Au", "Au", "Au", "Au", "Au", "Au", "Au", "Au", "Au", "Au", "Au", "Au", "Se"], "cell": [[8.748961, 0.0, 0.0], [0.0, 8.748961, 0.0], [0.0, 0.874896, 22.723757]], "positions": [[0.733886, 8.959566, 17.620273], [2.190184, 2.647818, 18.192918], [0.733886, 5.00257, 18.86781], [2.18255, 7.450206, 19.680446], [0.733886, 1.163716, 20.339565], [2.186724, 3.581813, 20.944912], [0.733886, 5.983312, 21.709671], [2.179029, 8.418632, 22.376782], [0.733886, 1.263702, 0.326295], [2.199973, 3.678322, 0.991792], [0.733886, 6.094589, 1.77116], [2.155284, 8.532756, 2.36068], [0.733886, 2.262923, 3.052857], [2.201042, 4.675978, 3.806987], [0.733886, 6.980905, 4.649981], [2.136759, 0.775184, 5.160756], [2.192135, 6.580475, 17.005677], [0.733886, 2.250388, 15.777475], [2.189776, 4.608649, 15.112213], [0.733886, 7.082169, 14.608203], [2.188049, 0.678077, 13.904226], [0.733886, 3.111824, 13.072607], [2.189451, 5.600912, 12.441858], [0.733886, 8.03434, 11.8417], [2.174981, 1.684696, 11.049517], [0.733886, 4.123824, 10.388873], [2.185356, 6.63119, 9.785442], [0.733886, 9.024325, 8.960827], [2.154937, 2.610722, 8.223539], [0.733886, 5.146662, 7.700651], [2.216933, 7.515885, 7.044211], [0.733886, 3.207267, 5.762223], [3.649112, 8.947663, 17.613009], [5.108366, 2.638887, 18.1862], [3.646941, 4.992755, 18.85166], [5.108366, 7.444477, 19.668163], [3.645671, 1.147, 20.317944], [5.108366, 3.572551, 20.902921], [3.639324, 5.99313, 21.664162], [5.108366, 8.40722, 22.358548], [3.638537, 1.22747, 0.280599], [5.108366, 3.61345, 0.853466], [3.627646, 6.112436, 1.707793], [5.108366, 8.512308, 2.32486], [3.58966, 2.156534, 3.016616], [5.108366, 4.445499, 3.431815], [3.51532, 7.198692, 4.430778], [5.108366, 0.770926, 5.031798], [5.108366, 6.572143, 17.000064], [3.647347, 2.240829, 15.778327], [5.108366, 4.600925, 15.111146], [3.646833, 7.07107, 14.600156], [5.108366, 0.668801, 13.921759], [3.648301, 3.103394, 13.089857], [5.108366, 5.609594, 12.441237], [3.656205, 8.037676, 11.843974], [5.108366, 1.677705, 11.066322], [3.652009, 4.090844, 10.44441], [5.108366, 6.613898, 9.746549], [3.60925, 9.076321, 9.043943], [5.108366, 2.613046, 8.234642], [3.548632, 5.062002, 7.860065], [5.108366, 7.804964, 7.153846], [3.595537, 3.041808, 5.803902], [6.56762, 8.947663, 17.613009], [8.026548, 2.647818, 18.192918], [6.569792, 4.992755, 18.85166], [8.034182, 7.450206, 19.680446], [6.571062, 1.147, 20.317944], [8.030008, 3.581813, 20.944912], [6.577409, 5.99313, 21.664162], [8.037704, 8.418632, 22.376782], [6.578196, 1.22747, 0.280599], [8.01676, 3.678322, 0.991792], [6.589086, 6.112436, 1.707793], [8.061449, 8.532756, 2.36068], [6.627073, 2.156534, 3.016616], [8.015691, 4.675978, 3.806987], [6.701412, 7.198692, 4.430778], [8.079974, 0.775184, 5.160756], [8.024598, 6.580475, 17.005677], [6.569386, 2.240829, 15.778327], [8.026956, 4.608649, 15.112213], [6.569899, 7.07107, 14.600156], [8.028684, 0.678077, 13.904226], [6.568431, 3.103394, 13.089857], [8.027281, 5.600912, 12.441858], [6.560528, 8.037676, 11.843974], [8.041752, 1.684696, 11.049517], [6.564724, 4.090844, 10.44441], [8.031377, 6.63119, 9.785442], [6.607483, 9.076321, 9.043943], [8.061795, 2.610722, 8.223539], [6.6681, 5.062002, 7.860065], [7.9998, 7.515885, 7.044211], [6.621196, 3.041808, 5.803902], [5.108366, 5.523551, 5.736391]]}}, {"cell": "clean Σ11(113) tilt boundary", "k_mesh": [4, 4, 2], "energy_eV": -1263695.1050534805, "stress_GPa": [[1.6013, 0.0228, -0.0602], [0.0228, 1.009, -0.0839], [-0.0602, -0.0839, 0.1366]], "total_site_moment_bohr_magnetons": 0.0, "start_made_by": "relaxation in the learned potential PET-OMat", "start_angstrom": {"symbols": ["Au", "Au", "Au", "Au", "Au", "Au", "Au", "Au", "Au", "Au", "Au", "Au", "Au", "Au", "Au", "Au", "Au", "Au", "Au", "Au", "Au", "Au", "Au", "Au", "Au", "Au", "Au", "Au", "Au", "Au", "Au", "Au", "Au", "Au", "Au", "Au", "Au", "Au", "Au", "Au", "Au", "Au", "Au", "Au", "Au", "Au", "Au", "Au", "Au", "Au", "Au", "Au", "Au", "Au", "Au", "Au", "Au", "Au", "Au", "Au", "Au", "Au", "Au", "Au", "Au", "Au", "Au", "Au", "Au", "Au", "Au", "Au", "Au", "Au", "Au", "Au", "Au", "Au", "Au", "Au", "Au", "Au", "Au", "Au", "Au", "Au", "Au", "Au", "Au", "Au", "Au", "Au", "Au", "Au", "Au", "Au"], "cell": [[8.748961, 0.0, -0.0], [0.0, 9.672341, 0.0], [-1.45816, 0.322411, 20.203903]], "positions": [[1.474496, 0.889188, 15.903014], [1.472455, 3.501271, 17.052538], [0.012107, 1.27836, 18.371809], [0.009896, 3.880504, 19.562474], [2.925532, 1.340649, 0.649553], [2.923322, 3.942793, 1.840217], [1.462973, 1.719882, 3.159488], [1.460933, 4.331966, 4.309012], [0.013176, 3.117841, 14.535569], [1.46879, 0.89803, 13.159774], [1.469209, 3.515287, 12.022887], [0.009664, 1.307419, 10.686783], [2.925765, 3.913735, 9.525243], [1.46622, 1.705866, 8.18914], [1.466639, 4.323123, 7.052253], [2.922253, 2.103312, 5.676458], [2.932656, 5.725358, 15.903014], [2.930615, 8.337442, 17.052538], [1.470267, 6.114531, 18.371809], [1.468057, 8.716675, 19.562474], [4.383692, 6.17682, 0.649553], [4.381482, 8.778964, 1.840217], [2.921134, 6.556053, 3.159488], [2.919093, 9.168136, 4.309012], [1.471336, 7.954012, 14.535569], [2.92695, 5.734201, 13.159774], [2.927369, 8.351458, 12.022887], [1.467824, 6.143589, 10.686783], [4.383925, 8.749905, 9.525243], [2.92438, 6.542037, 8.18914], [2.924799, 9.159294, 7.052253], [4.380413, 6.939483, 5.676458], [4.390816, 0.889188, 15.903014], [4.388776, 3.501271, 17.052538], [2.928428, 1.27836, 18.371809], [2.926217, 3.880504, 19.562474], [5.841853, 1.340649, 0.649553], [5.839642, 3.942793, 1.840217], [4.379294, 1.719882, 3.159488], [4.377253, 4.331966, 4.309012], [2.929496, 3.117841, 14.535569], [4.38511, 0.89803, 13.159774], [4.385529, 3.515287, 12.022887], [2.925984, 1.307419, 10.686783], [5.842086, 3.913735, 9.525243], [4.382541, 1.705866, 8.18914], [4.382959, 4.323123, 7.052253], [5.838574, 2.103312, 5.676458], [5.848977, 5.725358, 15.903014], [5.846936, 8.337442, 17.052538], [4.386588, 6.114531, 18.371809], [4.384377, 8.716675, 19.562474], [7.300013, 6.17682, 0.649553], [7.297802, 8.778964, 1.840217], [5.837454, 6.556053, 3.159488], [5.835413, 9.168136, 4.309012], [4.387656, 7.954012, 14.535569], [5.84327, 5.734201, 13.159774], [5.843689, 8.351458, 12.022887], [4.384144, 6.143589, 10.686783], [7.300246, 8.749905, 9.525243], [5.840701, 6.542037, 8.18914], [5.84112, 9.159294, 7.052253], [7.296734, 6.939483, 5.676458], [7.307137, 0.889188, 15.903014], [7.305096, 3.501271, 17.052538], [5.844748, 1.27836, 18.371809], [5.842537, 3.880504, 19.562474], [0.009212, 1.340649, 0.649553], [0.007001, 3.942793, 1.840217], [7.295614, 1.719882, 3.159488], [7.293574, 4.331966, 4.309012], [5.845817, 3.117841, 14.535569], [7.301431, 0.89803, 13.159774], [7.30185, 3.515287, 12.022887], [5.842305, 1.307419, 10.686783], [0.009445, 3.913735, 9.525243], [7.298861, 1.705866, 8.18914], [7.29928, 4.323123, 7.052253], [0.005933, 2.103312, 5.676458], [0.016336, 5.725358, 15.903014], [0.014295, 8.337442, 17.052538], [7.302908, 6.114531, 18.371809], [7.300698, 8.716675, 19.562474], [1.467372, 6.17682, 0.649553], [1.465161, 8.778964, 1.840217], [0.004813, 6.556053, 3.159488], [0.002772, 9.168136, 4.309012], [7.303977, 7.954012, 14.535569], [0.010629, 5.734201, 13.159774], [0.011048, 8.351458, 12.022887], [7.300465, 6.143589, 10.686783], [1.467605, 8.749905, 9.525243], [0.00806, 6.542037, 8.18914], [0.008479, 9.159294, 7.052253], [1.464093, 6.939483, 5.676458]]}, "relaxed_by_dft_angstrom": {"symbols": ["Au", "Au", "Au", "Au", "Au", "Au", "Au", "Au", "Au", "Au", "Au", "Au", "Au", "Au", "Au", "Au", "Au", "Au", "Au", "Au", "Au", "Au", "Au", "Au", "Au", "Au", "Au", "Au", "Au", "Au", "Au", "Au", "Au", "Au", "Au", "Au", "Au", "Au", "Au", "Au", "Au", "Au", "Au", "Au", "Au", "Au", "Au", "Au", "Au", "Au", "Au", "Au", "Au", "Au", "Au", "Au", "Au", "Au", "Au", "Au", "Au", "Au", "Au", "Au", "Au", "Au", "Au", "Au", "Au", "Au", "Au", "Au", "Au", "Au", "Au", "Au", "Au", "Au", "Au", "Au", "Au", "Au", "Au", "Au", "Au", "Au", "Au", "Au", "Au", "Au", "Au", "Au", "Au", "Au", "Au", "Au"], "cell": [[8.748961, 0.0, 0.0], [0.0, 9.672341, 0.0], [-1.45816, 0.322411, 20.203903]], "positions": [[1.462733, 0.82337, 15.901835], [1.465332, 3.448402, 17.048125], [0.008065, 1.247848, 18.374719], [0.009498, 3.867455, 19.557189], [2.92593, 1.353698, 0.654838], [2.927363, 3.973306, 1.837307], [1.470097, 1.772751, 3.163901], [1.472696, 4.397784, 4.310191], [0.010022, 3.039723, 14.536268], [1.473554, 0.843399, 13.15572], [1.470501, 3.47619, 12.028495], [0.010741, 1.298794, 10.679949], [2.924688, 3.92236, 9.532078], [1.464928, 1.744964, 8.183531], [1.461875, 4.377754, 7.056307], [2.925407, 2.181431, 5.675758], [2.920893, 5.65954, 15.901835], [2.923492, 8.284573, 17.048125], [1.466226, 6.084018, 18.374719], [1.467659, 8.703626, 19.557189], [4.384091, 6.189869, 0.654838], [4.385524, 8.809476, 1.837307], [2.928257, 6.608922, 3.163901], [2.930856, 9.233954, 4.310191], [1.468182, 7.875893, 14.536268], [2.931714, 5.67957, 13.15572], [2.928662, 8.31236, 12.028495], [1.468901, 6.134964, 10.679949], [4.382848, 8.75853, 9.532078], [2.923088, 6.581134, 8.183531], [2.920035, 9.213925, 7.056307], [4.383567, 7.017601, 5.675758], [4.379053, 0.82337, 15.901835], [4.381652, 3.448402, 17.048125], [2.924386, 1.247848, 18.374719], [2.925819, 3.867455, 19.557189], [5.842251, 1.353698, 0.654838], [5.843684, 3.973306, 1.837307], [4.386417, 1.772751, 3.163901], [4.389017, 4.397784, 4.310191], [2.926343, 3.039723, 14.536268], [4.389874, 0.843399, 13.15572], [4.386822, 3.47619, 12.028495], [2.927061, 1.298794, 10.679949], [5.841008, 3.92236, 9.532078], [4.381248, 1.744964, 8.183531], [4.378195, 4.377754, 7.056307], [5.841727, 2.181431, 5.675758], [5.837213, 5.65954, 15.901835], [5.839812, 8.284573, 17.048125], [4.382546, 6.084018, 18.374719], [4.383979, 8.703626, 19.557189], [7.300411, 6.189869, 0.654838], [7.301844, 8.809476, 1.837307], [5.844578, 6.608922, 3.163901], [5.847177, 9.233954, 4.310191], [4.384503, 7.875893, 14.536268], [5.848035, 5.67957, 13.15572], [5.844982, 8.31236, 12.028495], [4.385221, 6.134964, 10.679949], [7.299168, 8.75853, 9.532078], [5.839408, 6.581134, 8.183531], [5.836355, 9.213925, 7.056307], [7.299887, 7.017601, 5.675758], [7.295373, 0.82337, 15.901835], [7.297973, 3.448402, 17.048125], [5.840706, 1.247848, 18.374719], [5.842139, 3.867455, 19.557189], [0.00961, 1.353698, 0.654838], [0.011043, 3.973306, 1.837307], [7.302738, 1.772751, 3.163901], [7.305337, 4.397784, 4.310191], [5.842663, 3.039723, 14.536268], [7.306195, 0.843399, 13.15572], [7.303142, 3.47619, 12.028495], [5.843382, 1.298794, 10.679949], [0.008368, 3.92236, 9.532078], [7.297568, 1.744964, 8.183531], [7.294516, 4.377754, 7.056307], [0.009086, 2.181431, 5.675758], [0.004572, 5.65954, 15.901835], [0.007172, 8.284573, 17.048125], [7.298866, 6.084018, 18.374719], [7.300299, 8.703626, 19.557189], [1.46777, 6.189869, 0.654838], [1.469203, 8.809476, 1.837307], [0.011937, 6.608922, 3.163901], [0.014536, 9.233954, 4.310191], [7.300823, 7.875893, 14.536268], [0.015394, 5.67957, 13.15572], [0.012341, 8.31236, 12.028495], [7.301542, 6.134964, 10.679949], [1.466528, 8.75853, 9.532078], [0.006767, 6.581134, 8.183531], [0.003715, 9.213925, 7.056307], [1.467247, 7.017601, 5.675758]]}}, {"cell": "Σ11(113) tilt boundary with one Se", "site": "in place of one Au, 0.5 Å from site 1, with like sites only 2.75 Å apart, 11 neighbours at 2.60–3.26 Å and the next at 3.88", "energy_from_the_grain_eV": -0.378, "k_mesh": [4, 4, 2], "energy_eV": -1256008.9427289814, "stress_GPa": [[1.1303, 0.0142, 0.0166], [0.0142, 0.5186, -0.1019], [0.0166, -0.1019, -0.1776]], "total_site_moment_bohr_magnetons": 0.0, "start_made_by": "relaxation in the learned potential PET-OMat", "start_angstrom": {"symbols": ["Au", "Au", "Au", "Au", "Au", "Au", "Au", "Au", "Au", "Au", "Au", "Au", "Au", "Au", "Au", "Au", "Au", "Au", "Au", "Au", "Au", "Au", "Au", "Au", "Au", "Au", "Au", "Au", "Au", "Au", "Au", "Au", "Au", "Au", "Au", "Au", "Au", "Au", "Au", "Au", "Au", "Au", "Au", "Au", "Au", "Au", "Se", "Au", "Au", "Au", "Au", "Au", "Au", "Au", "Au", "Au", "Au", "Au", "Au", "Au", "Au", "Au", "Au", "Au", "Au", "Au", "Au", "Au", "Au", "Au", "Au", "Au", "Au", "Au", "Au", "Au", "Au", "Au", "Au", "Au", "Au", "Au", "Au", "Au", "Au", "Au", "Au", "Au", "Au", "Au", "Au", "Au", "Au", "Au", "Au", "Au"], "cell": [[8.748961, 0.0, 0.0], [0.0, 9.672341, 0.0], [-1.45816, 0.322411, 20.203903]], "positions": [[1.460181, 0.777228, 15.904865], [1.465967, 3.402738, 17.055476], [0.007947, 1.215074, 18.37404], [0.016773, 3.843794, 19.567056], [2.926027, 1.334318, 0.646487], [2.929187, 3.972435, 1.850194], [1.474068, 1.797528, 3.149403], [1.467261, 4.42429, 4.324144], [0.006493, 2.991617, 14.557892], [1.478675, 0.80799, 13.159497], [1.46554, 3.445753, 12.051123], [0.013127, 1.284432, 10.68547], [2.924949, 3.931285, 9.537519], [1.467638, 1.801763, 8.193755], [1.442798, 4.436758, 7.075225], [2.908358, 2.190489, 5.664979], [2.917775, 5.613492, 15.915838], [2.922138, 8.240133, 17.054015], [1.468019, 6.046136, 18.387448], [1.468696, 8.673165, 19.556282], [4.385096, 6.170432, 0.664825], [4.387637, 8.795948, 1.831149], [2.927697, 6.613876, 3.168036], [2.914801, 9.269132, 4.291438], [1.468502, 7.834922, 14.547439], [2.933666, 5.64964, 13.171557], [2.933884, 8.288084, 12.038873], [1.468275, 6.121762, 10.713078], [4.384074, 8.783054, 9.550286], [2.88054, 6.674189, 8.228062], [2.913975, 9.304646, 7.067795], [4.384145, 7.238524, 5.632807], [4.375643, 0.778245, 15.903426], [4.379431, 3.402958, 17.051745], [2.925372, 1.211391, 18.373561], [2.927915, 3.83744, 19.56554], [5.844639, 1.335277, 0.646345], [5.845525, 3.972657, 1.849885], [4.389479, 1.76452, 3.140268], [4.389382, 4.370679, 4.308859], [2.926159, 3.001199, 14.53973], [4.3924, 0.814306, 13.157661], [4.386651, 3.457874, 12.033334], [2.935114, 1.303518, 10.682252], [5.842798, 3.930373, 9.545896], [4.382009, 1.844615, 8.16333], [4.395246, 4.821182, 6.894207], [5.85887, 2.187418, 5.661111], [5.832841, 5.613655, 15.915015], [5.838108, 8.241125, 17.054554], [4.38195, 6.046566, 18.385765], [4.385592, 8.673587, 19.556857], [7.304369, 6.17723, 0.659744], [7.310152, 8.808525, 1.828891], [5.849116, 6.613398, 3.166912], [5.871229, 9.268317, 4.289091], [4.383631, 7.837709, 14.54551], [5.8468, 5.648952, 13.171072], [5.844951, 8.28778, 12.038501], [4.386621, 6.120462, 10.68631], [7.303655, 8.782103, 9.550588], [5.890397, 6.684402, 8.23465], [5.841745, 9.307291, 7.066366], [7.315758, 7.091228, 5.676565], [7.289898, 0.778758, 15.905214], [7.29416, 3.404697, 17.062253], [5.841152, 1.214488, 18.374584], [5.837425, 3.843762, 19.565715], [0.011158, 1.348666, 0.647672], [0.012849, 3.975389, 1.840391], [7.305856, 1.797274, 3.148159], [7.314339, 4.424106, 4.323724], [5.839068, 3.001312, 14.541191], [7.306247, 0.807019, 13.159965], [7.311039, 3.44536, 12.053172], [5.840397, 1.301736, 10.683206], [0.009055, 3.936517, 9.560194], [7.295446, 1.803624, 8.192933], [7.30413, 4.440584, 7.076539], [0.008855, 2.236208, 5.68179], [0.001894, 5.612824, 15.920421], [0.005328, 8.241712, 17.053827], [7.298638, 6.047194, 18.382859], [7.302545, 8.679304, 19.555459], [1.464943, 6.177014, 0.660863], [1.466051, 8.80795, 1.830175], [0.013355, 6.630677, 3.172095], [0.01917, 9.288802, 4.307905], [7.29884, 7.834093, 14.547497], [0.016703, 5.644602, 13.180181], [0.015215, 8.283846, 12.046822], [7.308188, 6.122472, 10.715088], [1.469442, 8.779619, 9.549665], [0.010931, 6.639826, 8.204449], [0.003293, 9.27801, 7.065463], [1.45322, 7.087556, 5.676986]]}, "relaxed_by_dft_angstrom": {"symbols": ["Au", "Au", "Au", "Au", "Au", "Au", "Au", "Au", "Au", "Au", "Au", "Au", "Au", "Au", "Au", "Au", "Au", "Au", "Au", "Au", "Au", "Au", "Au", "Au", "Au", "Au", "Au", "Au", "Au", "Au", "Au", "Au", "Au", "Au", "Au", "Au", "Au", "Au", "Au", "Au", "Au", "Au", "Au", "Au", "Au", "Au", "Se", "Au", "Au", "Au", "Au", "Au", "Au", "Au", "Au", "Au", "Au", "Au", "Au", "Au", "Au", "Au", "Au", "Au", "Au", "Au", "Au", "Au", "Au", "Au", "Au", "Au", "Au", "Au", "Au", "Au", "Au", "Au", "Au", "Au", "Au", "Au", "Au", "Au", "Au", "Au", "Au", "Au", "Au", "Au", "Au", "Au", "Au", "Au", "Au", "Au"], "cell": [[8.748961, 0.0, 0.0], [0.0, 9.672341, 0.0], [-1.45816, 0.322411, 20.203903]], "positions": [[1.464081, 0.781123, 15.904482], [1.469496, 3.403254, 17.054814], [0.00633, 1.216411, 18.375912], [0.01682, 3.846748, 19.564625], [2.926635, 1.341132, 0.649422], [2.926271, 3.97707, 1.846975], [1.471924, 1.801259, 3.151733], [1.463702, 4.420243, 4.327164], [0.006714, 3.002725, 14.553794], [1.474176, 0.82491, 13.156728], [1.461326, 3.463027, 12.051155], [0.010991, 1.310267, 10.681826], [2.928675, 3.929821, 9.542131], [1.475878, 1.79245, 8.194492], [1.461324, 4.418751, 7.078956], [2.903969, 2.154265, 5.674438], [2.924851, 5.61477, 15.920063], [2.924214, 8.243158, 17.054069], [1.468233, 6.052442, 18.383402], [1.465195, 8.680602, 19.558646], [4.385273, 6.181944, 0.657911], [4.385784, 8.801264, 1.835358], [2.926011, 6.610653, 3.163156], [2.902475, 9.26075, 4.294007], [1.468547, 7.847414, 14.54578], [2.925714, 5.659694, 13.175125], [2.930541, 8.301411, 12.042735], [1.46613, 6.133759, 10.711935], [4.385843, 8.764045, 9.553657], [2.878551, 6.649771, 8.239783], [2.92005, 9.272689, 7.076616], [4.385701, 7.226096, 5.619548], [4.381063, 0.778167, 15.905637], [4.381214, 3.400819, 17.061574], [2.923266, 1.212229, 18.375116], [2.924258, 3.843909, 19.567728], [5.842073, 1.340827, 0.649348], [5.845404, 3.974128, 1.846011], [4.385753, 1.759076, 3.152117], [4.384285, 4.351671, 4.28785], [2.931308, 3.009626, 14.539747], [4.38834, 0.827271, 13.158942], [4.387158, 3.471492, 12.034028], [2.93553, 1.30955, 10.684253], [5.840567, 3.931287, 9.537006], [4.384519, 1.825476, 8.169761], [4.392949, 4.805936, 6.846012], [5.868372, 2.154474, 5.67275], [5.838519, 5.611089, 15.920947], [5.839819, 8.240629, 17.056032], [4.381198, 6.052644, 18.384199], [4.383733, 8.681098, 19.559642], [7.30383, 6.181626, 0.657108], [7.305279, 8.812013, 1.831101], [5.846932, 6.609331, 3.164022], [5.872741, 9.260516, 4.294511], [4.384786, 7.838172, 14.545882], [5.846675, 5.659449, 13.176339], [5.843426, 8.30323, 12.04368], [4.385817, 6.121286, 10.703175], [7.305317, 8.787258, 9.551301], [5.893508, 6.65509, 8.24062], [5.846109, 9.276022, 7.075442], [7.320356, 7.070547, 5.676389], [7.295798, 0.778137, 15.902862], [7.297688, 3.40392, 17.063169], [5.84243, 1.216036, 18.376372], [5.836102, 3.84751, 19.566874], [0.010225, 1.35135, 0.650294], [0.012614, 3.978069, 1.839053], [7.302916, 1.800125, 3.152523], [7.310906, 4.420229, 4.322577], [5.839961, 3.009616, 14.543334], [7.302563, 0.826222, 13.156393], [7.308063, 3.46434, 12.047264], [5.835292, 1.310025, 10.682593], [0.010923, 3.948345, 9.549881], [7.293022, 1.795214, 8.194859], [7.312898, 4.419834, 7.072381], [0.011994, 2.222833, 5.682826], [0.008197, 5.612034, 15.916203], [0.007087, 8.240117, 17.053214], [7.299795, 6.048365, 18.383838], [7.299857, 8.683098, 19.557436], [1.466905, 6.181161, 0.655775], [1.465313, 8.812417, 1.830891], [0.012858, 6.630216, 3.165555], [0.013481, 9.281078, 4.305735], [7.299577, 7.844467, 14.548404], [0.010871, 5.665911, 13.174178], [0.011216, 8.303465, 12.043114], [7.302443, 6.133033, 10.712104], [1.466063, 8.786966, 9.551004], [0.012201, 6.630821, 8.195255], [0.007501, 9.268945, 7.065309], [1.453997, 7.071858, 5.676071]]}}, {"cell": "Σ11(113) tilt boundary with one Se", "site": "in place of one Au, 0.4 Å from site 3, with like sites only 2.92 Å apart, 12 neighbours at 2.67–3.34 Å and the next at 3.87", "energy_from_the_grain_eV": -0.326, "k_mesh": [4, 4, 2], "energy_eV": -1256008.8874219586, "stress_GPa": [[1.1823, 0.0076, 0.02], [0.0076, 0.6104, -0.0907], [0.02, -0.0907, -0.2981]], "total_site_moment_bohr_magnetons": 0.0, "start_made_by": "relaxation in the learned potential PET-OMat", "start_angstrom": {"symbols": ["Au", "Au", "Au", "Au", "Au", "Au", "Au", "Au", "Au", "Au", "Au", "Au", "Au", "Au", "Au", "Au", "Au", "Au", "Au", "Au", "Au", "Au", "Au", "Au", "Au", "Au", "Au", "Au", "Au", "Au", "Au", "Se", "Au", "Au", "Au", "Au", "Au", "Au", "Au", "Au", "Au", "Au", "Au", "Au", "Au", "Au", "Au", "Au", "Au", "Au", "Au", "Au", "Au", "Au", "Au", "Au", "Au", "Au", "Au", "Au", "Au", "Au", "Au", "Au", "Au", "Au", "Au", "Au", "Au", "Au", "Au", "Au", "Au", "Au", "Au", "Au", "Au", "Au", "Au", "Au", "Au", "Au", "Au", "Au", "Au", "Au", "Au", "Au", "Au", "Au", "Au", "Au", "Au", "Au", "Au", "Au"], "cell": [[8.748961, 0.0, 0.0], [0.0, 9.672341, 0.0], [-1.45816, 0.322411, 20.203903]], "positions": [[1.458744, 0.810006, 15.906764], [1.461805, 3.43619, 17.04789], [0.005892, 1.243877, 18.374788], [0.009219, 3.87076, 19.548771], [2.926472, 1.353142, 0.642827], [2.917794, 3.972143, 1.820603], [1.466731, 1.811145, 3.156029], [1.468007, 4.430626, 4.309837], [0.008262, 3.036404, 14.542442], [1.472653, 0.841251, 13.163343], [1.472664, 3.478978, 12.045692], [0.013651, 1.320784, 10.687278], [2.916595, 3.923249, 9.559136], [1.46129, 1.785117, 8.201073], [1.456039, 4.412769, 7.065384], [2.899421, 2.169775, 5.683046], [2.914872, 5.646956, 15.907262], [2.921487, 8.271963, 17.052861], [1.464882, 6.079334, 18.373184], [1.470405, 8.702611, 19.560162], [4.38484, 6.187118, 0.645256], [4.387984, 8.815864, 1.847927], [2.911204, 6.632003, 3.12171], [2.932298, 9.260084, 4.312952], [1.466509, 7.869894, 14.543325], [2.934899, 5.675108, 13.165825], [2.932227, 8.310572, 12.037188], [1.469976, 6.154073, 10.697627], [4.386469, 8.764008, 9.533216], [2.907838, 6.605464, 8.233132], [2.921715, 9.240197, 7.066289], [4.371348, 6.607238, 5.662278], [4.37591, 0.809397, 15.908782], [4.379579, 3.436685, 17.049486], [2.923914, 1.238808, 18.37258], [2.925983, 3.863501, 19.550111], [5.843415, 1.354165, 0.64324], [5.856225, 3.974385, 1.821239], [4.389841, 1.762541, 3.153085], [4.39051, 4.307324, 4.271217], [2.925154, 3.027924, 14.545972], [4.39128, 0.834204, 13.16727], [4.389773, 3.470237, 12.045743], [2.930688, 1.297647, 10.698927], [5.855075, 3.925113, 9.557765], [4.384721, 1.740424, 8.202688], [4.378783, 4.30287, 7.10622], [5.869736, 2.168341, 5.682499], [5.833726, 5.649764, 15.910784], [5.838047, 8.276306, 17.05264], [4.381225, 6.079538, 18.37374], [4.383658, 8.702987, 19.560078], [7.30296, 6.207845, 0.647318], [7.309177, 8.838557, 1.839168], [5.866774, 6.633898, 3.124438], [5.853185, 9.25769, 4.314349], [4.382547, 7.864151, 14.54447], [5.850621, 5.675162, 13.168272], [5.844828, 8.310316, 12.037754], [4.389302, 6.131605, 10.698158], [7.30782, 8.786917, 9.541117], [5.860024, 6.607384, 8.229541], [5.840026, 9.238679, 7.066772], [7.305811, 7.090983, 5.682052], [7.292323, 0.812212, 15.905754], [7.2959, 3.43988, 17.049937], [5.84256, 1.244303, 18.375574], [5.843592, 3.871302, 19.549502], [0.01058, 1.373503, 0.655899], [0.012243, 4.008318, 1.826454], [7.310945, 1.812131, 3.156601], [7.311338, 4.433699, 4.310539], [5.84175, 3.029742, 14.546101], [7.309346, 0.841719, 13.162689], [7.30613, 3.479672, 12.044833], [5.846168, 1.298494, 10.698394], [0.011122, 3.959331, 9.552461], [7.307133, 1.787273, 8.200468], [7.298712, 4.416379, 7.064191], [0.009529, 2.239959, 5.680245], [-0.002179, 5.650706, 15.90687], [0.005185, 8.275977, 17.05241], [7.298489, 6.088239, 18.378979], [7.301225, 8.714878, 19.55924], [1.466659, 6.207101, 0.64738], [1.466539, 8.837775, 1.839042], [0.014632, 6.642297, 3.172132], [0.018556, 9.285982, 4.313573], [7.29849, 7.870786, 14.542862], [0.018837, 5.686018, 13.163121], [0.014298, 8.322131, 12.036453], [7.306309, 6.15426, 10.69873], [1.464502, 8.786762, 9.540912], [0.009734, 6.616103, 8.186589], [0.006694, 9.26719, 7.063868], [1.474439, 7.087436, 5.681667]]}, "relaxed_by_dft_angstrom": {"symbols": ["Au", "Au", "Au", "Au", "Au", "Au", "Au", "Au", "Au", "Au", "Au", "Au", "Au", "Au", "Au", "Au", "Au", "Au", "Au", "Au", "Au", "Au", "Au", "Au", "Au", "Au", "Au", "Au", "Au", "Au", "Au", "Se", "Au", "Au", "Au", "Au", "Au", "Au", "Au", "Au", "Au", "Au", "Au", "Au", "Au", "Au", "Au", "Au", "Au", "Au", "Au", "Au", "Au", "Au", "Au", "Au", "Au", "Au", "Au", "Au", "Au", "Au", "Au", "Au", "Au", "Au", "Au", "Au", "Au", "Au", "Au", "Au", "Au", "Au", "Au", "Au", "Au", "Au", "Au", "Au", "Au", "Au", "Au", "Au", "Au", "Au", "Au", "Au", "Au", "Au", "Au", "Au", "Au", "Au", "Au", "Au"], "cell": [[8.748961, 0.0, 0.0], [0.0, 9.672341, 0.0], [-1.45816, 0.322411, 20.203903]], "positions": [[1.466808, 0.813108, 15.908532], [1.465898, 3.438439, 17.049607], [0.005763, 1.244219, 18.374069], [0.009172, 3.870963, 19.552067], [2.926799, 1.356194, 0.643646], [2.917988, 3.982043, 1.825849], [1.464691, 1.811661, 3.153435], [1.463009, 4.42711, 4.312076], [0.009293, 3.034944, 14.542167], [1.470402, 0.83965, 13.163535], [1.471691, 3.478072, 12.043466], [0.011999, 1.312254, 10.693536], [2.918755, 3.931919, 9.555022], [1.461218, 1.781735, 8.205438], [1.459822, 4.405657, 7.064607], [2.900435, 2.169213, 5.68516], [2.921295, 5.650585, 15.908273], [2.92349, 8.273229, 17.055915], [1.464962, 6.080389, 18.37034], [1.470306, 8.70737, 19.559843], [4.384044, 6.193168, 0.643272], [4.386536, 8.819764, 1.854777], [2.908755, 6.643493, 3.120933], [2.930645, 9.264446, 4.314895], [1.470265, 7.872759, 14.542445], [2.930619, 5.679724, 13.165628], [2.931191, 8.314985, 12.032661], [1.463814, 6.147408, 10.700393], [4.386355, 8.771838, 9.523571], [2.90651, 6.611676, 8.241001], [2.925566, 9.243416, 7.064576], [4.379705, 6.586421, 5.668293], [4.378341, 0.80795, 15.907199], [4.379718, 3.437363, 17.051071], [2.924803, 1.243934, 18.374366], [2.924736, 3.869729, 19.553908], [5.841519, 1.356329, 0.645362], [5.853131, 3.983047, 1.823694], [4.386186, 1.76978, 3.151944], [4.38879, 4.312053, 4.267412], [2.927486, 3.03703, 14.541963], [4.386635, 0.841238, 13.163663], [4.388244, 3.479075, 12.041812], [2.929449, 1.302085, 10.698285], [5.852035, 3.929581, 9.552095], [4.386895, 1.746775, 8.202924], [4.382819, 4.308478, 7.109275], [5.871992, 2.168227, 5.681856], [5.839702, 5.647282, 15.910585], [5.839565, 8.275428, 17.052385], [4.382427, 6.081728, 18.372668], [4.380522, 8.706935, 19.562217], [7.304521, 6.20505, 0.644704], [7.308288, 8.836289, 1.838062], [5.867531, 6.644049, 3.119071], [5.847795, 9.263678, 4.313836], [4.385245, 7.868095, 14.541676], [5.847126, 5.678633, 13.168814], [5.843085, 8.316627, 12.03677], [4.387384, 6.141196, 10.701892], [7.305639, 8.781257, 9.540224], [5.860897, 6.611032, 8.232962], [5.841796, 9.240656, 7.062265], [7.305567, 7.083142, 5.678584], [7.296477, 0.812604, 15.908264], [7.29836, 3.439393, 17.053965], [5.840682, 1.243039, 18.375823], [5.839615, 3.870689, 19.552223], [0.009714, 1.369513, 0.651187], [0.01214, 4.003419, 1.827748], [7.310275, 1.813329, 3.153651], [7.312696, 4.430639, 4.310004], [5.841463, 3.029349, 14.545194], [7.307673, 0.840504, 13.165664], [7.302798, 3.479032, 12.043124], [5.844302, 1.301948, 10.700188], [0.010216, 3.949172, 9.548939], [7.308601, 1.78048, 8.204776], [7.305292, 4.404451, 7.061783], [0.011553, 2.206581, 5.680187], [0.002692, 5.650081, 15.906706], [0.009326, 8.277287, 17.051041], [7.299108, 6.085882, 18.376079], [7.300522, 8.711293, 19.558529], [1.46776, 6.20512, 0.644972], [1.465924, 8.83583, 1.838421], [0.014893, 6.635784, 3.174636], [0.015886, 9.278054, 4.309835], [7.299822, 7.871187, 14.543827], [0.013892, 5.680926, 13.165503], [0.010539, 8.315845, 12.037227], [7.302539, 6.147358, 10.698263], [1.462727, 8.781451, 9.540659], [0.008637, 6.604663, 8.182398], [0.008901, 9.256397, 7.065959], [1.473592, 7.082708, 5.68669]]}}, {"cell": "Σ11(113) tilt boundary with one Se", "site": "in place of one Au, 0.6 Å from site 2, with like sites only 2.92 Å apart, 12 neighbours at 2.65–3.41 Å and the next at 4.02", "energy_from_the_grain_eV": -0.272, "k_mesh": [4, 4, 2], "energy_eV": -1256008.832377105, "stress_GPa": [[0.9484, 0.005, 0.0207], [0.005, 0.531, -0.0909], [0.0207, -0.0909, -0.338]], "total_site_moment_bohr_magnetons": 0.0, "start_made_by": "relaxation in the learned potential PET-OMat", "start_angstrom": {"symbols": ["Au", "Se", "Au", "Au", "Au", "Au", "Au", "Au", "Au", "Au", "Au", "Au", "Au", "Au", "Au", "Au", "Au", "Au", "Au", "Au", "Au", "Au", "Au", "Au", "Au", "Au", "Au", "Au", "Au", "Au", "Au", "Au", "Au", "Au", "Au", "Au", "Au", "Au", "Au", "Au", "Au", "Au", "Au", "Au", "Au", "Au", "Au", "Au", "Au", "Au", "Au", "Au", "Au", "Au", "Au", "Au", "Au", "Au", "Au", "Au", "Au", "Au", "Au", "Au", "Au", "Au", "Au", "Au", "Au", "Au", "Au", "Au", "Au", "Au", "Au", "Au", "Au", "Au", "Au", "Au", "Au", "Au", "Au", "Au", "Au", "Au", "Au", "Au", "Au", "Au", "Au", "Au", "Au", "Au", "Au", "Au"], "cell": [[8.748961, 0.0, 0.0], [0.0, 9.672341, 0.0], [-1.45816, 0.322411, 20.203903]], "positions": [[1.461263, 0.719872, 15.908861], [1.454315, 3.472364, 16.492745], [0.006295, 1.261557, 18.391305], [0.023793, 3.893272, 19.563225], [2.929121, 1.410521, 0.658181], [2.932338, 4.024491, 1.844475], [1.476335, 1.816241, 3.168931], [1.482503, 4.435403, 4.313988], [-0.086801, 2.96287, 14.412525], [1.472609, 0.804716, 13.134589], [1.472022, 3.452562, 11.980265], [0.009797, 1.276553, 10.671134], [2.928657, 3.921327, 9.513292], [1.46637, 1.755655, 8.179089], [1.460396, 4.400932, 7.051745], [2.927144, 2.214021, 5.680377], [2.954222, 5.69297, 15.924782], [2.937017, 8.27768, 17.099028], [1.465162, 6.114949, 18.420313], [1.471145, 8.757188, 19.5889], [4.387133, 6.229915, 0.683419], [4.389664, 8.858587, 1.856066], [2.933658, 6.657769, 3.182158], [2.937173, 9.279661, 4.32336], [1.466443, 7.84602, 14.535422], [2.928403, 5.649817, 13.160606], [2.927448, 8.275276, 12.024787], [1.470273, 6.117614, 10.682999], [4.383345, 8.740228, 9.539743], [2.925132, 6.589686, 8.194005], [2.920125, 9.230122, 7.065696], [4.384496, 7.05012, 5.689353], [4.378136, 0.798204, 15.916801], [4.392439, 3.42488, 17.104153], [2.926767, 1.261341, 18.391753], [2.91266, 3.893621, 19.562591], [5.843681, 1.392809, 0.666828], [5.849053, 4.011552, 1.869948], [4.390268, 1.817388, 3.171792], [4.392941, 4.436002, 4.319236], [3.015819, 2.963236, 14.415088], [4.39905, 0.777204, 13.152783], [4.398542, 3.435314, 12.000208], [2.930707, 1.279156, 10.66864], [5.84041, 3.909578, 9.538651], [4.380368, 1.753121, 8.180861], [4.383786, 4.399447, 7.06058], [5.844792, 2.208815, 5.687655], [5.83096, 5.63358, 15.937175], [5.839059, 8.26216, 17.076706], [4.380001, 6.081991, 18.415146], [4.396036, 8.71337, 19.597002], [7.302317, 6.213239, 0.699436], [7.306005, 8.853324, 1.860806], [5.847087, 6.653073, 3.189262], [5.853272, 9.277741, 4.325826], [4.378397, 7.840163, 14.557104], [5.849256, 5.622597, 13.185072], [5.844604, 8.260127, 12.049777], [4.393286, 6.113269, 10.694839], [7.301591, 8.738462, 9.54072], [5.840218, 6.593498, 8.192362], [5.83643, 9.231474, 7.069707], [7.303607, 7.049693, 5.688889], [7.289657, 0.798443, 15.916356], [7.27943, 3.42598, 17.104095], [5.840959, 1.233954, 18.395867], [5.842811, 3.884427, 19.603273], [0.013054, 1.392359, 0.665612], [0.012635, 4.011121, 1.868744], [7.30686, 1.816508, 3.174261], [7.312411, 4.437878, 4.339999], [5.838899, 3.002812, 14.57021], [7.29363, 0.777966, 13.15284], [7.291273, 3.434547, 11.998611], [5.843336, 1.257118, 10.667613], [0.010203, 3.919633, 9.516602], [7.30157, 1.749329, 8.186794], [7.28802, 4.396501, 7.075484], [0.010371, 2.210754, 5.682743], [-0.041311, 5.697003, 15.923956], [-0.007683, 8.279658, 17.100169], [7.298691, 6.082792, 18.415651], [7.293933, 8.713962, 19.597248], [1.469759, 6.229387, 0.682478], [1.475321, 8.857982, 1.855331], [0.019542, 6.653196, 3.187219], [0.020613, 9.277299, 4.322859], [7.30271, 7.841065, 14.556685], [0.020638, 5.648849, 13.159628], [0.013312, 8.2744, 12.026479], [7.295958, 6.112316, 10.694522], [1.468163, 8.750083, 9.534386], [0.007565, 6.590891, 8.193551], [0.004236, 9.229125, 7.065403], [1.471185, 7.048886, 5.68861]]}, "relaxed_by_dft_angstrom": {"symbols": ["Au", "Se", "Au", "Au", "Au", "Au", "Au", "Au", "Au", "Au", "Au", "Au", "Au", "Au", "Au", "Au", "Au", "Au", "Au", "Au", "Au", "Au", "Au", "Au", "Au", "Au", "Au", "Au", "Au", "Au", "Au", "Au", "Au", "Au", "Au", "Au", "Au", "Au", "Au", "Au", "Au", "Au", "Au", "Au", "Au", "Au", "Au", "Au", "Au", "Au", "Au", "Au", "Au", "Au", "Au", "Au", "Au", "Au", "Au", "Au", "Au", "Au", "Au", "Au", "Au", "Au", "Au", "Au", "Au", "Au", "Au", "Au", "Au", "Au", "Au", "Au", "Au", "Au", "Au", "Au", "Au", "Au", "Au", "Au", "Au", "Au", "Au", "Au", "Au", "Au", "Au", "Au", "Au", "Au", "Au", "Au"], "cell": [[8.748961, 0.0, 0.0], [0.0, 9.672341, 0.0], [-1.45816, 0.322411, 20.203903]], "positions": [[1.466201, 0.746501, 15.930807], [1.455793, 3.510036, 16.501018], [0.010062, 1.255339, 18.397703], [0.023272, 3.876006, 19.566593], [2.929013, 1.389709, 0.660505], [2.929273, 4.009288, 1.839608], [1.475165, 1.813698, 3.168231], [1.475459, 4.438385, 4.309113], [-0.092611, 2.977597, 14.418254], [1.468919, 0.811455, 13.162189], [1.469037, 3.451864, 11.984394], [0.011966, 1.2759, 10.6843], [2.928797, 3.915149, 9.509485], [1.466162, 1.750652, 8.189977], [1.466925, 4.392295, 7.050643], [2.926991, 2.210531, 5.683709], [2.970064, 5.715221, 15.926849], [2.936646, 8.285298, 17.098677], [1.467527, 6.107501, 18.424994], [1.470411, 8.742017, 19.594012], [4.388331, 6.215072, 0.678828], [4.388686, 8.847078, 1.860133], [2.930312, 6.654642, 3.179023], [2.930376, 9.277265, 4.32851], [1.467005, 7.866254, 14.541669], [2.920698, 5.646423, 13.164223], [2.92386, 8.276689, 12.034192], [1.467869, 6.110358, 10.685626], [4.381099, 8.744437, 9.542151], [2.925838, 6.582966, 8.194261], [2.923084, 9.227544, 7.073754], [4.383218, 7.046205, 5.687593], [4.386546, 0.803883, 15.919828], [4.397139, 3.425504, 17.103591], [2.925693, 1.255882, 18.396531], [2.910853, 3.87542, 19.563244], [5.842476, 1.378691, 0.66484], [5.848278, 4.004104, 1.861579], [4.387194, 1.810718, 3.174838], [4.385105, 4.435409, 4.307495], [3.026773, 2.982347, 14.424561], [4.396108, 0.791182, 13.157009], [4.395728, 3.448073, 11.992876], [2.925186, 1.276545, 10.681895], [5.841091, 3.917979, 9.52447], [4.384083, 1.750919, 8.183857], [4.390035, 4.394209, 7.050995], [5.846758, 2.208793, 5.684085], [5.839974, 5.635145, 15.925509], [5.84058, 8.258851, 17.072847], [4.378695, 6.07129, 18.408153], [4.394434, 8.701572, 19.59258], [7.301073, 6.204989, 0.686983], [7.304749, 8.847864, 1.860449], [5.845489, 6.653405, 3.183915], [5.84905, 9.27913, 4.32934], [4.383007, 7.855937, 14.548809], [5.844896, 5.640661, 13.170785], [5.840905, 8.274797, 12.033255], [4.38717, 6.11455, 10.687214], [7.301227, 8.743657, 9.542751], [5.84302, 6.58916, 8.186126], [5.84122, 9.225238, 7.075102], [7.305015, 7.051244, 5.683663], [7.29196, 0.803762, 15.918365], [7.28972, 3.426883, 17.106813], [5.842157, 1.225, 18.394137], [5.841645, 3.873099, 19.59257], [0.011606, 1.379003, 0.664135], [0.008496, 4.005655, 1.861039], [7.303, 1.815076, 3.16986], [7.308914, 4.443828, 4.327375], [5.841199, 3.025945, 14.567473], [7.287583, 0.789598, 13.154718], [7.290682, 3.447311, 11.990108], [5.841041, 1.274749, 10.66934], [0.009894, 3.917036, 9.511705], [7.30469, 1.74582, 8.1883], [7.291948, 4.390441, 7.064284], [0.012011, 2.211596, 5.68232], [-0.039162, 5.722982, 15.930517], [-0.003288, 8.289013, 17.101654], [7.302836, 6.072301, 18.411484], [7.291948, 8.701246, 19.593231], [1.468934, 6.215489, 0.679372], [1.472026, 8.848274, 1.858537], [0.016764, 6.657446, 3.181625], [0.017593, 9.283874, 4.327985], [7.300351, 7.857457, 14.548806], [0.019124, 5.645639, 13.168473], [0.011223, 8.275025, 12.03517], [7.297184, 6.113943, 10.690729], [1.467397, 8.743156, 9.545419], [0.007279, 6.582248, 8.193941], [0.012377, 9.22318, 7.074452], [1.472165, 7.043012, 5.691903]]}}, {"cell": "clean Σ5(100) twist boundary", "k_mesh": [4, 4, 2], "energy_eV": -1316346.947718376, "stress_GPa": [[1.8846, -0.038, -0.0541], [-0.038, 1.7833, 0.018], [-0.0541, 0.018, 0.1908]], "total_site_moment_bohr_magnetons": 0.0, "start_made_by": "relaxation in the learned potential PET-OMat", "start_angstrom": {"symbols": ["Au", "Au", "Au", "Au", "Au", "Au", "Au", "Au", "Au", "Au", "Au", "Au", "Au", "Au", "Au", "Au", "Au", "Au", "Au", "Au", "Au", "Au", "Au", "Au", "Au", "Au", "Au", "Au", "Au", "Au", "Au", "Au", "Au", "Au", "Au", "Au", "Au", "Au", "Au", "Au", "Au", "Au", "Au", "Au", "Au", "Au", "Au", "Au", "Au", "Au", "Au", "Au", "Au", "Au", "Au", "Au", "Au", "Au", "Au", "Au", "Au", "Au", "Au", "Au", "Au", "Au", "Au", "Au", "Au", "Au", "Au", "Au", "Au", "Au", "Au", "Au", "Au", "Au", "Au", "Au", "Au", "Au", "Au", "Au", "Au", "Au", "Au", "Au", "Au", "Au", "Au", "Au", "Au", "Au", "Au", "Au", "Au", "Au", "Au", "Au"], "cell": [[8.748961, -2.91632, 0.0], [2.91632, 8.748961, 0.0], [1.749792, -0.583264, 21.268301]], "positions": [[10.52832, 2.248546, 17.20622], [4.685574, 2.324675, 16.860195], [4.673985, 5.31329, 17.206249], [7.675675, 2.337467, 17.205697], [10.43812, -0.601266, 17.205359], [11.928068, 3.802462, 19.191777], [6.127068, 3.735578, 19.197805], [9.05504, 0.870618, 19.289798], [3.24663, 0.924336, 19.188972], [3.276237, 3.7679, 19.193999], [0.018773, 0.001207, 0.010574], [10.527249, -0.582976, 21.277035], [10.520151, 2.338549, 21.267928], [2.93247, 2.913242, 0.02152], [2.925372, 5.834768, 0.012413], [1.524553, 1.449329, 2.097671], [10.176384, 1.483891, 2.09545], [10.205991, 4.327455, 2.100476], [4.397581, 4.381173, 1.99965], [7.325553, 1.516214, 2.091643], [2.9243, 3.003246, 4.083229], [3.014501, 5.853057, 4.08409], [5.776946, 2.914324, 4.083752], [8.778636, -0.061499, 4.0832], [8.767047, 2.927117, 4.429254], [2.695462, 1.97962, 14.71824], [10.855504, 3.252784, 14.71735], [4.333188, 4.31359, 14.71738], [6.668658, 2.67314, 14.717902], [9.053063, 0.868845, 15.063404], [4.685056, 2.32728, 12.633801], [4.145741, 6.396571, 12.731822], [9.364015, -1.114792, 12.734627], [8.74641, 2.862464, 12.725794], [11.046468, 1.177823, 12.729601], [9.642631, -3.206745, 10.644724], [9.058894, 0.871101, 10.633778], [2.635133, 2.047729, 10.646564], [10.817488, 3.204062, 10.642885], [4.393726, 4.380691, 10.655671], [8.767564, 2.924512, 8.655648], [2.406153, 4.073968, 8.559848], [4.706211, 2.389328, 8.563655], [4.088606, 6.366584, 8.554822], [9.30688, -1.14478, 8.557627], [10.757159, 3.272172, 6.571209], [4.399557, 4.382946, 6.226045], [6.783963, 2.578652, 6.571547], [9.119432, 0.938202, 6.572069], [2.597117, 1.999008, 6.572098], [4.695679, -0.667775, 17.20622], [10.518215, 5.240995, 16.860195], [7.590305, -0.519351, 17.206249], [1.843034, -0.578853, 17.205697], [7.521799, 5.231375, 17.205359], [6.095427, 0.886142, 19.191777], [9.043388, -2.097063, 19.197805], [6.138719, 6.703259, 19.289798], [9.079271, 3.840657, 19.188972], [9.108878, 6.684221, 19.193999], [5.851414, 2.917528, 0.010574], [7.610928, 5.249665, 21.277035], [4.68751, -0.577771, 21.267928], [8.765111, 5.829563, 0.02152], [5.841692, 0.002127, 0.012413], [7.357194, 4.36565, 2.097671], [4.343743, -1.432429, 2.09545], [4.37335, 1.411135, 2.100476], [7.313901, -1.451468, 1.99965], [4.409232, 7.348855, 2.091643], [8.756941, 5.919566, 4.083229], [5.930821, 0.020416, 4.08409], [11.609587, 5.830644, 4.083752], [5.862316, 5.771142, 4.0832], [2.934406, 0.010796, 4.429254], [8.528103, 4.89594, 14.71824], [5.022863, 0.336463, 14.71735], [7.249509, -1.519051, 14.71738], [9.584978, -3.159501, 14.717902], [6.136743, 6.701486, 15.063404], [10.517697, 5.2436, 12.633801], [7.062061, 0.56393, 12.731822], [6.447695, 4.717849, 12.734627], [2.913769, -0.053857, 12.725794], [5.213827, -1.738497, 12.729601], [6.72631, 2.625896, 10.644724], [6.142574, 6.703742, 10.633778], [8.467774, 4.96405, 10.646564], [4.984847, 0.287742, 10.642885], [7.310047, -1.45195, 10.655671], [2.934923, 0.008191, 8.655648], [5.322473, -1.758673, 8.559848], [10.538852, 5.305648, 8.563655], [7.004926, 0.533943, 8.554822], [6.39056, 4.687861, 8.557627], [4.924518, 0.355851, 6.571209], [7.315878, -1.449695, 6.226045], [3.867642, 8.411293, 6.571547], [6.203112, 6.770843, 6.572069], [8.429758, 4.915328, 6.572098]]}, "relaxed_by_dft_angstrom": {"symbols": ["Au", "Au", "Au", "Au", "Au", "Au", "Au", "Au", "Au", "Au", "Au", "Au", "Au", "Au", "Au", "Au", "Au", "Au", "Au", "Au", "Au", "Au", "Au", "Au", "Au", "Au", "Au", "Au", "Au", "Au", "Au", "Au", "Au", "Au", "Au", "Au", "Au", "Au", "Au", "Au", "Au", "Au", "Au", "Au", "Au", "Au", "Au", "Au", "Au", "Au", "Au", "Au", "Au", "Au", "Au", "Au", "Au", "Au", "Au", "Au", "Au", "Au", "Au", "Au", "Au", "Au", "Au", "Au", "Au", "Au", "Au", "Au", "Au", "Au", "Au", "Au", "Au", "Au", "Au", "Au", "Au", "Au", "Au", "Au", "Au", "Au", "Au", "Au", "Au", "Au", "Au", "Au", "Au", "Au", "Au", "Au", "Au", "Au", "Au", "Au"], "cell": [[8.748961, -2.91632, 0.0], [2.91632, 8.748961, 0.0], [1.749792, -0.583264, 21.268301]], "positions": [[10.526207, 2.264002, 17.208182], [4.684093, 2.327112, 16.847706], [4.674184, 5.304876, 17.207951], [7.659124, 2.337966, 17.210229], [10.451172, -0.59909, 17.207412], [11.932421, 3.810074, 19.191038], [6.125629, 3.748337, 19.205041], [9.05925, 0.8701, 19.289341], [3.245659, 0.915497, 19.188831], [3.271506, 3.769402, 19.191925], [0.018774, 0.001207, 0.010574], [10.532606, -0.584734, 21.27878], [10.524332, 2.340078, 21.271041], [2.928289, 2.911713, 0.018408], [2.920015, 5.836526, 0.010669], [1.5202, 1.441717, 2.098411], [10.181115, 1.48239, 2.097524], [10.206961, 4.336295, 2.100617], [4.393371, 4.381691, 2.000107], [7.326992, 1.503454, 2.084407], [2.926414, 2.98779, 4.081267], [3.001449, 5.850881, 4.082037], [5.793497, 2.913825, 4.07922], [8.778437, -0.053084, 4.081498], [8.768527, 2.92468, 4.441743], [2.686326, 1.989192, 14.716188], [10.850295, 3.246172, 14.715649], [4.344153, 4.324686, 14.715418], [6.682198, 2.663608, 14.71337], [9.05571, 0.869907, 15.075893], [4.681378, 2.329391, 12.634258], [4.146825, 6.405272, 12.732562], [9.359488, -1.122446, 12.734768], [8.755216, 2.871808, 12.718558], [11.051153, 1.176186, 12.731675], [9.642631, -3.206745, 10.644724], [9.061322, 0.867369, 10.63689], [2.629792, 2.049537, 10.64482], [10.822828, 3.202255, 10.644629], [4.391299, 4.384423, 10.652558], [8.771243, 2.922401, 8.655191], [2.401467, 4.075605, 8.557774], [4.697404, 2.379983, 8.570891], [4.093133, 6.374237, 8.554681], [9.305796, -1.153481, 8.556887], [10.766295, 3.262599, 6.573261], [4.396911, 4.381885, 6.213555], [6.770423, 2.588183, 6.576078], [9.108468, 0.927105, 6.574031], [2.602325, 2.005619, 6.5738], [4.693566, -0.652319, 17.208182], [10.516734, 5.243432, 16.847706], [7.590505, -0.527765, 17.207951], [1.826484, -0.578354, 17.210229], [7.534852, 5.233551, 17.207412], [6.09978, 0.893754, 19.191038], [9.041949, -2.084303, 19.205041], [6.142929, 6.702741, 19.289341], [9.0783, 3.831817, 19.188831], [9.104147, 6.685722, 19.191925], [5.851414, 2.917528, 0.010574], [7.616285, 5.247906, 21.27878], [4.691691, -0.576242, 21.271041], [8.760929, 5.828033, 0.018408], [5.836336, 0.003885, 0.010669], [7.352841, 4.358038, 2.098411], [4.348474, -1.433931, 2.097524], [4.374321, 1.419974, 2.100617], [7.309692, -1.450949, 2.000107], [4.410671, 7.336095, 2.084407], [8.759055, 5.90411, 4.081267], [5.917769, 0.018241, 4.082037], [11.626137, 5.830146, 4.07922], [5.862116, 5.779556, 4.081498], [2.935887, 0.008359, 4.441743], [8.518966, 4.905513, 14.716188], [5.017655, 0.329852, 14.715649], [7.260473, -1.507954, 14.715418], [9.598518, -3.169032, 14.71337], [6.139389, 6.702547, 15.075893], [10.514018, 5.245711, 12.634258], [7.063145, 0.572632, 12.732562], [6.443167, 4.710195, 12.734768], [2.922576, -0.044512, 12.718558], [5.218513, -1.740134, 12.731675], [6.72631, 2.625896, 10.644724], [6.145001, 6.700009, 10.63689], [8.462433, 4.965857, 10.64482], [4.990188, 0.285934, 10.644629], [7.307619, -1.448218, 10.652558], [2.938603, 0.00608, 8.655191], [5.317788, -1.757035, 8.557774], [10.530045, 5.296304, 8.570891], [7.009453, 0.541597, 8.554681], [6.389475, 4.67916, 8.556887], [4.933654, 0.346279, 6.573261], [7.313232, -1.450756, 6.213555], [3.854103, 8.420824, 6.576078], [6.192147, 6.759746, 6.574031], [8.434966, 4.92194, 6.5738]]}}, {"cell": "Σ5(100) twist boundary with one Se", "site": "in place of one Au, 0.7 Å from site 1, with like sites only 2.70 Å apart, 4 neighbours at 2.54–2.70 Å and the next at 3.06", "energy_from_the_grain_eV": -0.642, "k_mesh": [4, 4, 2], "energy_eV": -1308661.0503188877, "stress_GPa": [[1.3981, -0.0172, -0.1887], [-0.0172, 1.1129, 0.0543], [-0.1887, 0.0543, -0.0742]], "total_site_moment_bohr_magnetons": 0.0, "start_made_by": "relaxation in the learned potential PET-OMat", "start_angstrom": {"symbols": ["Au", "Au", "Au", "Au", "Au", "Au", "Au", "Au", "Au", "Au", "Au", "Au", "Au", "Au", "Au", "Au", "Au", "Au", "Au", "Au", "Au", "Au", "Au", "Au", "Au", "Au", "Se", "Au", "Au", "Au", "Au", "Au", "Au", "Au", "Au", "Au", "Au", "Au", "Au", "Au", "Au", "Au", "Au", "Au", "Au", "Au", "Au", "Au", "Au", "Au", "Au", "Au", "Au", "Au", "Au", "Au", "Au", "Au", "Au", "Au", "Au", "Au", "Au", "Au", "Au", "Au", "Au", "Au", "Au", "Au", "Au", "Au", "Au", "Au", "Au", "Au", "Au", "Au", "Au", "Au", "Au", "Au", "Au", "Au", "Au", "Au", "Au", "Au", "Au", "Au", "Au", "Au", "Au", "Au", "Au", "Au", "Au", "Au", "Au", "Au"], "cell": [[8.748961, -2.91632, 0.0], [2.91632, 8.748961, 0.0], [1.749792, -0.583264, 21.268301]], "positions": [[10.698397, 2.043538, 17.06636], [4.709262, 2.285626, 16.847013], [4.835304, 5.20939, 17.219083], [7.779951, 2.404269, 17.157567], [10.493106, -0.750671, 17.231864], [12.018391, 3.740637, 19.158799], [6.262746, 3.746045, 19.22656], [9.168443, 0.89009, 19.25453], [3.350191, 0.863961, 19.208111], [3.368348, 3.715636, 19.171635], [0.100188, -0.032368, 0.051432], [10.613203, -0.605702, 21.277849], [10.61514, 2.31381, 21.259539], [3.009748, 2.906691, 0.020499], [2.997705, 5.814524, 0.006459], [1.588958, 1.427852, 2.10489], [10.246176, 1.462378, 2.09278], [10.269655, 4.310709, 2.100228], [4.45326, 4.37826, 2.005318], [7.403383, 1.49211, 2.097619], [2.990032, 2.973384, 4.076826], [3.038043, 5.840399, 4.102104], [5.84514, 2.913918, 4.0646], [8.841334, -0.073709, 4.088015], [8.778116, 2.918425, 4.43827], [2.613222, 2.056683, 14.68041], [10.709467, 3.744158, 15.174862], [4.310841, 4.304072, 14.725897], [6.631705, 2.570758, 14.704834], [8.986939, 0.802425, 14.98668], [4.598011, 2.337098, 12.611034], [4.005598, 6.424733, 12.824239], [9.258627, -1.092204, 12.718941], [8.675038, 2.860663, 12.690864], [10.983745, 1.225696, 12.757649], [9.566757, -3.191608, 10.649707], [9.000109, 0.883373, 10.631267], [2.55043, 2.058449, 10.615257], [10.745437, 3.230536, 10.68239], [4.291693, 4.407366, 10.663557], [8.723615, 2.937708, 8.656611], [2.339206, 4.095056, 8.547682], [4.613719, 2.391405, 8.550033], [4.010246, 6.390289, 8.574714], [9.242067, -1.136793, 8.552128], [10.717073, 3.276896, 6.56049], [4.373643, 4.376874, 6.219683], [6.717579, 2.591089, 6.590594], [9.043286, 0.944954, 6.578007], [2.526801, 2.012439, 6.552703], [4.816678, -0.644779, 17.195524], [10.598921, 5.482953, 17.086679], [7.675175, -0.429468, 17.209622], [1.939282, -0.6644, 17.209642], [7.669409, 5.274997, 17.233192], [6.197381, 0.929355, 19.200487], [9.151028, -2.111119, 19.289612], [6.221822, 6.691338, 19.30535], [9.200003, 3.806003, 19.176565], [9.181681, 6.731993, 19.252139], [5.952751, 2.916792, 0.018885], [7.698765, 5.244692, 21.300702], [4.776227, -0.587684, 21.289287], [8.84, 5.801153, 0.018248], [5.933597, 0.027739, 0.02177], [7.421696, 4.353579, 2.094732], [4.41864, -1.434651, 2.106768], [4.443323, 1.414714, 2.099141], [7.358831, -1.457067, 2.00475], [4.476711, 7.317432, 2.113349], [8.812847, 5.892199, 4.082805], [5.964652, 0.021293, 4.100649], [11.659629, 5.823514, 4.071446], [5.920097, 5.76208, 4.090169], [2.942556, -0.008502, 4.440803], [8.368658, 4.88122, 14.63608], [4.848773, 0.324973, 14.675839], [7.085896, -1.461387, 14.754036], [9.591828, -3.034244, 14.769963], [6.125655, 6.653957, 15.056902], [10.440427, 5.311361, 12.631839], [6.952049, 0.574371, 12.691257], [6.313645, 4.706822, 12.709416], [2.813604, -0.042526, 12.686831], [5.128363, -1.73687, 12.698463], [6.634206, 2.639223, 10.608914], [6.049216, 6.704607, 10.631398], [8.371793, 4.970518, 10.647881], [4.90048, 0.294359, 10.627722], [7.230869, -1.428256, 10.622813], [2.878263, 0.008114, 8.642273], [5.252648, -1.754261, 8.548624], [10.456087, 5.302264, 8.571056], [6.936604, 0.554243, 8.551051], [6.314527, 4.689288, 8.557871], [4.878854, 0.346762, 6.5575], [7.291706, -1.449564, 6.218403], [3.798087, 8.428592, 6.594141], [6.11627, 6.76379, 6.583122], [8.360983, 4.928979, 6.564444]]}, "relaxed_by_dft_angstrom": {"symbols": ["Au", "Au", "Au", "Au", "Au", "Au", "Au", "Au", "Au", "Au", "Au", "Au", "Au", "Au", "Au", "Au", "Au", "Au", "Au", "Au", "Au", "Au", "Au", "Au", "Au", "Au", "Se", "Au", "Au", "Au", "Au", "Au", "Au", "Au", "Au", "Au", "Au", "Au", "Au", "Au", "Au", "Au", "Au", "Au", "Au", "Au", "Au", "Au", "Au", "Au", "Au", "Au", "Au", "Au", "Au", "Au", "Au", "Au", "Au", "Au", "Au", "Au", "Au", "Au", "Au", "Au", "Au", "Au", "Au", "Au", "Au", "Au", "Au", "Au", "Au", "Au", "Au", "Au", "Au", "Au", "Au", "Au", "Au", "Au", "Au", "Au", "Au", "Au", "Au", "Au", "Au", "Au", "Au", "Au", "Au", "Au", "Au", "Au", "Au", "Au"], "cell": [[8.748961, -2.91632, 0.0], [2.91632, 8.748961, 0.0], [1.749792, -0.583264, 21.268301]], "positions": [[10.659478, 2.020799, 17.097331], [4.719843, 2.29438, 16.846164], [4.812163, 5.226299, 17.202055], [7.746286, 2.391269, 17.173189], [10.505917, -0.754204, 17.237128], [12.009675, 3.741722, 19.160889], [6.244935, 3.743089, 19.223501], [9.157891, 0.883154, 19.274809], [3.350107, 0.862338, 19.210777], [3.370168, 3.718965, 19.18225], [0.099867, -0.031423, 0.040729], [10.617742, -0.599625, 21.287997], [10.606363, 2.320337, 21.268517], [3.009936, 2.903633, 0.028497], [2.998161, 5.814445, 0.009608], [1.58916, 1.429609, 2.104625], [10.250346, 1.467927, 2.09908], [10.273071, 4.310926, 2.097335], [4.460557, 4.37688, 2.006186], [7.40582, 1.494072, 2.111801], [2.987767, 2.977766, 4.079804], [3.046157, 5.840445, 4.098131], [5.836927, 2.910687, 4.073786], [8.839462, -0.073884, 4.090695], [8.779697, 2.915041, 4.440626], [2.613372, 2.061033, 14.680511], [10.702135, 3.756257, 15.247676], [4.332665, 4.292004, 14.707323], [6.648329, 2.584973, 14.695784], [8.975423, 0.810496, 14.978436], [4.597002, 2.3425, 12.609324], [4.015154, 6.414122, 12.804887], [9.259088, -1.091335, 12.725562], [8.68649, 2.870036, 12.677072], [10.982493, 1.234603, 12.754784], [9.562498, -3.192799, 10.646404], [8.999123, 0.879882, 10.62706], [2.546982, 2.05952, 10.618161], [10.750754, 3.225401, 10.667778], [4.300591, 4.403723, 10.656921], [8.719368, 2.939416, 8.650663], [2.332785, 4.092349, 8.54922], [4.613158, 2.395519, 8.549084], [4.011054, 6.382349, 8.563451], [9.237851, -1.141797, 8.549106], [10.718069, 3.269654, 6.556015], [4.377244, 4.377868, 6.222989], [6.723355, 2.583272, 6.592104], [9.044713, 0.939879, 6.581038], [2.530012, 2.00942, 6.553627], [4.814621, -0.655348, 17.190302], [10.607985, 5.520195, 17.111015], [7.680602, -0.418874, 17.207407], [1.938543, -0.661858, 17.203312], [7.655928, 5.260318, 17.228927], [6.188654, 0.916219, 19.209453], [9.148463, -2.099772, 19.29266], [6.216548, 6.688621, 19.297884], [9.192581, 3.806006, 19.175756], [9.174063, 6.730384, 19.255166], [5.942496, 2.910883, 0.026051], [7.695539, 5.239411, 21.289665], [4.772155, -0.591429, 21.291773], [8.84085, 5.801628, 0.024141], [5.930322, 0.024369, 0.036264], [7.418697, 4.347796, 2.097476], [4.424055, -1.443791, 2.098687], [4.439356, 1.409727, 2.107629], [7.368646, -1.456228, 2.004431], [4.478768, 7.318462, 2.105929], [8.822234, 5.886754, 4.075535], [5.959992, 0.014893, 4.102596], [11.666332, 5.822965, 4.065469], [5.928268, 5.766197, 4.085981], [2.949953, -0.007877, 4.440867], [8.382425, 4.890764, 14.632077], [4.859624, 0.342647, 14.680741], [7.088655, -1.455249, 14.742988], [9.601266, -3.054391, 14.745251], [6.133806, 6.659202, 15.052354], [10.448515, 5.294706, 12.618538], [6.956458, 0.581272, 12.68654], [6.331169, 4.716474, 12.698884], [2.818027, -0.039064, 12.683298], [5.129989, -1.726227, 12.697207], [6.632733, 2.636575, 10.60949], [6.050167, 6.710493, 10.622612], [8.375634, 4.97129, 10.640388], [4.894614, 0.299965, 10.62765], [7.227384, -1.430646, 10.626886], [2.864056, 0.013613, 8.643161], [5.244634, -1.753336, 8.553512], [10.456822, 5.303132, 8.558055], [6.936601, 0.54767, 8.558091], [6.319266, 4.688479, 8.552033], [4.882289, 0.346889, 6.565391], [7.288174, -1.454123, 6.217934], [3.797339, 8.421587, 6.586465], [6.122256, 6.766142, 6.583049], [8.365512, 4.931299, 6.560873]]}}, {"cell": "Σ5(100) twist boundary with one Se", "site": "in place of one Au, 0.5 Å from site 2, 4 neighbours at 2.68–2.71 Å and the next at 3.13", "energy_from_the_grain_eV": -0.608, "k_mesh": [4, 4, 2], "energy_eV": -1308661.0096493042, "stress_GPa": [[1.2385, -0.0077, -0.044], [-0.0077, 1.1698, 0.0277], [-0.044, 0.0277, -0.2842]], "total_site_moment_bohr_magnetons": 0.0, "start_made_by": "relaxation in the learned potential PET-OMat", "start_angstrom": {"symbols": ["Au", "Au", "Au", "Au", "Au", "Au", "Au", "Au", "Au", "Au", "Au", "Au", "Au", "Au", "Au", "Au", "Au", "Au", "Au", "Au", "Au", "Au", "Au", "Au", "Se", "Au", "Au", "Au", "Au", "Au", "Au", "Au", "Au", "Au", "Au", "Au", "Au", "Au", "Au", "Au", "Au", "Au", "Au", "Au", "Au", "Au", "Au", "Au", "Au", "Au", "Au", "Au", "Au", "Au", "Au", "Au", "Au", "Au", "Au", "Au", "Au", "Au", "Au", "Au", "Au", "Au", "Au", "Au", "Au", "Au", "Au", "Au", "Au", "Au", "Au", "Au", "Au", "Au", "Au", "Au", "Au", "Au", "Au", "Au", "Au", "Au", "Au", "Au", "Au", "Au", "Au", "Au", "Au", "Au", "Au", "Au", "Au", "Au", "Au", "Au"], "cell": [[8.748961, -2.91632, 0.0], [2.91632, 8.748961, 0.0], [1.749792, -0.583264, 21.268301]], "positions": [[10.523357, 2.259529, 17.208577], [4.684, 2.329181, 16.848812], [4.663992, 5.29817, 17.209855], [7.65851, 2.324586, 17.213634], [10.44344, -0.606768, 17.199055], [11.929984, 3.799552, 19.193962], [6.11837, 3.735427, 19.193696], [9.059179, 0.863773, 19.285904], [3.248491, 0.91343, 19.166747], [3.262192, 3.762508, 19.191351], [0.025098, 0.004842, -0.019608], [10.531226, -0.598051, 21.265107], [10.522496, 2.331673, 21.274776], [2.934131, 2.896485, -0.006376], [2.925159, 5.827912, -5.4e-05], [1.524284, 1.428141, 2.07644], [10.181037, 1.470944, 2.072575], [10.213228, 4.330984, 2.073437], [4.393728, 4.373426, 1.983576], [7.321346, 1.489691, 2.059349], [2.876952, 2.983053, 4.07189], [3.052187, 5.834029, 4.049994], [5.739738, 2.914346, 4.050746], [8.771586, -0.112238, 4.05392], [8.738293, 2.934832, 4.988197], [2.702566, 2.011812, 14.71708], [10.862645, 3.264143, 14.730312], [4.353945, 4.339945, 14.7107], [6.693784, 2.688189, 14.722701], [9.06118, 0.882464, 15.076072], [4.700802, 2.338356, 12.642833], [4.1459, 6.429696, 12.74146], [9.374615, -1.096636, 12.739853], [8.765008, 2.892346, 12.721717], [11.056212, 1.201305, 12.741256], [9.645224, -3.169069, 10.666025], [9.071089, 0.886599, 10.642476], [2.654244, 2.069496, 10.664981], [10.825537, 3.220449, 10.64801], [4.392629, 4.399561, 10.675313], [8.771845, 2.934857, 8.650244], [2.414988, 4.098235, 8.575389], [4.700274, 2.366854, 8.602214], [4.085377, 6.410724, 8.580523], [9.331825, -1.131846, 8.585037], [10.858989, 3.314393, 6.598779], [4.385468, 4.393088, 6.195508], [6.655138, 2.572055, 6.620717], [9.138843, 0.838361, 6.603963], [2.684687, 2.01295, 6.585606], [4.68902, -0.66677, 17.195906], [10.513848, 5.24769, 16.849479], [7.587057, -0.533197, 17.199961], [1.821071, -0.590217, 17.20465], [7.519491, 5.213994, 17.197323], [6.098847, 0.875371, 19.17805], [9.037632, -2.093182, 19.188212], [6.139199, 6.699334, 19.274022], [9.077484, 3.819386, 19.186433], [9.097182, 6.665589, 19.168502], [5.843851, 2.905341, -0.000362], [7.606983, 5.24007, 21.247932], [4.691126, -0.587315, 21.254491], [8.761005, 5.824157, 0.007134], [5.828631, -0.017382, -0.020316], [7.34854, 4.352711, 2.071591], [4.345007, -1.44084, 2.074308], [4.371053, 1.405003, 2.07911], [7.311643, -1.458073, 1.982666], [4.417122, 7.330913, 2.060946], [8.773281, 5.944805, 4.048509], [5.918381, 0.057528, 4.076067], [11.626556, 5.770924, 4.07225], [5.915076, 5.771624, 4.077145], [2.934387, 0.006028, 4.427582], [8.531046, 4.923669, 14.718239], [5.035502, 0.346816, 14.723489], [7.26691, -1.492592, 14.704007], [9.60098, -3.139154, 14.716628], [6.13754, 6.709309, 15.073249], [10.518018, 5.254957, 12.641378], [7.077823, 0.597435, 12.742032], [6.450797, 4.724514, 12.741817], [2.932757, -0.030203, 12.74072], [5.220039, -1.728627, 12.737741], [6.734283, 2.639612, 10.650687], [6.129895, 6.712448, 10.657757], [8.465499, 4.979815, 10.650799], [4.99865, 0.283218, 10.665677], [7.313212, -1.43071, 10.676211], [2.939932, 0.01616, 8.677398], [5.296915, -1.748024, 8.586507], [10.525682, 5.323958, 8.596844], [7.018174, 0.541835, 8.5794], [6.375971, 4.687623, 8.586609], [4.930785, 0.268144, 6.583184], [7.312725, -1.442961, 6.19539], [3.853343, 8.517536, 6.589012], [6.102422, 6.767585, 6.583673], [8.403107, 5.038138, 6.613983]]}, "relaxed_by_dft_angstrom": {"symbols": ["Au", "Au", "Au", "Au", "Au", "Au", "Au", "Au", "Au", "Au", "Au", "Au", "Au", "Au", "Au", "Au", "Au", "Au", "Au", "Au", "Au", "Au", "Au", "Au", "Se", "Au", "Au", "Au", "Au", "Au", "Au", "Au", "Au", "Au", "Au", "Au", "Au", "Au", "Au", "Au", "Au", "Au", "Au", "Au", "Au", "Au", "Au", "Au", "Au", "Au", "Au", "Au", "Au", "Au", "Au", "Au", "Au", "Au", "Au", "Au", "Au", "Au", "Au", "Au", "Au", "Au", "Au", "Au", "Au", "Au", "Au", "Au", "Au", "Au", "Au", "Au", "Au", "Au", "Au", "Au", "Au", "Au", "Au", "Au", "Au", "Au", "Au", "Au", "Au", "Au", "Au", "Au", "Au", "Au", "Au", "Au", "Au", "Au", "Au", "Au"], "cell": [[8.748961, -2.91632, 0.0], [2.91632, 8.748961, 0.0], [1.749792, -0.583264, 21.268301]], "positions": [[10.522355, 2.260211, 17.210074], [4.68488, 2.331481, 16.841846], [4.661046, 5.30295, 17.206517], [7.659309, 2.327145, 17.213315], [10.446684, -0.606956, 17.20014], [11.92984, 3.800357, 19.193764], [6.115301, 3.734177, 19.186433], [9.058883, 0.86074, 19.283801], [3.251376, 0.917258, 19.172795], [3.264037, 3.762616, 19.187737], [0.027628, 0.008482, -0.019562], [10.529346, -0.596813, 21.264222], [10.521175, 2.330352, 21.266123], [2.937965, 2.894016, -0.005721], [2.923812, 5.823462, -0.000304], [1.528296, 1.433209, 2.080928], [10.178345, 1.471239, 2.068225], [10.210502, 4.325725, 2.067632], [4.39417, 4.372329, 1.981602], [7.321941, 1.494382, 2.052643], [2.886093, 2.98623, 4.075298], [3.042637, 5.838392, 4.04431], [5.749026, 2.911571, 4.044394], [8.768927, -0.102001, 4.045074], [8.736194, 2.923193, 4.981422], [2.703662, 2.01775, 14.716078], [10.865265, 3.266673, 14.732228], [4.356181, 4.344221, 14.705136], [6.69463, 2.68584, 14.719964], [9.063475, 0.884005, 15.079625], [4.700227, 2.340625, 12.641978], [4.142025, 6.428161, 12.736683], [9.371929, -1.096561, 12.740183], [8.763353, 2.889444, 12.728193], [11.050823, 1.200906, 12.743124], [9.643621, -3.173345, 10.669873], [9.068319, 0.888902, 10.642685], [2.650176, 2.066884, 10.672298], [10.820355, 3.220392, 10.648044], [4.391886, 4.399494, 10.676273], [8.770116, 2.934081, 8.647636], [2.414929, 4.094669, 8.578126], [4.694773, 2.36921, 8.609888], [4.094239, 6.410037, 8.584673], [9.33151, -1.141684, 8.592333], [10.869173, 3.304075, 6.603936], [4.386004, 4.393435, 6.191708], [6.642792, 2.580845, 6.624047], [9.139748, 0.820278, 6.608635], [2.66476, 2.004139, 6.585896], [4.690614, -0.659968, 17.200034], [10.515041, 5.251002, 16.85304], [7.590184, -0.530582, 17.199196], [1.826441, -0.585245, 17.205402], [7.520534, 5.220927, 17.200064], [6.103606, 0.876531, 19.181007], [9.037985, -2.094816, 19.186345], [6.133743, 6.699364, 19.273697], [9.076546, 3.822172, 19.182707], [9.097039, 6.6665, 19.170667], [5.846652, 2.910291, -0.003404], [7.60089, 5.243855, 21.245705], [4.688263, -0.588948, 21.25612], [8.762355, 5.822994, 0.005638], [5.824956, -0.019682, -0.01902], [7.352165, 4.353419, 2.064752], [4.337741, -1.444724, 2.0758], [4.372923, 1.402685, 2.079089], [7.31136, -1.459774, 1.978184], [4.409654, 7.335307, 2.063623], [8.769225, 5.935122, 4.040539], [5.917282, 0.04513, 4.070411], [11.623962, 5.782279, 4.073222], [5.902083, 5.768648, 4.078244], [2.937688, 0.004575, 4.435396], [8.531462, 4.919608, 14.721841], [5.034669, 0.345749, 14.722885], [7.265566, -1.493864, 14.70363], [9.600445, -3.136438, 14.719385], [6.140457, 6.712361, 15.075329], [10.517637, 5.251627, 12.645342], [7.076016, 0.59512, 12.742066], [6.451741, 4.727662, 12.744735], [2.931639, -0.033405, 12.747959], [5.221236, -1.731685, 12.736786], [6.735474, 2.638905, 10.652014], [6.131456, 6.714129, 10.66014], [8.463006, 4.975891, 10.654179], [4.997507, 0.285633, 10.671479], [7.312147, -1.434506, 10.677065], [2.940296, 0.016514, 8.681525], [5.297977, -1.738969, 8.593602], [10.527065, 5.322362, 8.595539], [7.016736, 0.540398, 8.576956], [6.378113, 4.692279, 8.585224], [4.930956, 0.297701, 6.579664], [7.314373, -1.445897, 6.189855], [3.861863, 8.487429, 6.585743], [6.136614, 6.773263, 6.580788], [8.413177, 5.046623, 6.61621]]}}, {"cell": "Σ5(100) twist boundary with one Se", "site": "in place of one Au, 1.2 Å from site 3, 6 neighbours at 2.53–3.06 Å and the next at 3.35", "energy_from_the_grain_eV": -0.485, "k_mesh": [4, 4, 2], "energy_eV": -1308660.8837113578, "stress_GPa": [[0.8766, -0.0237, -0.3787], [-0.0237, 0.973, -0.1968], [-0.3787, -0.1968, -0.3771]], "total_site_moment_bohr_magnetons": 0.0, "start_made_by": "relaxation in the learned potential PET-OMat", "start_angstrom": {"symbols": ["Au", "Au", "Au", "Au", "Au", "Au", "Au", "Au", "Au", "Au", "Au", "Au", "Au", "Au", "Au", "Au", "Au", "Au", "Au", "Au", "Au", "Au", "Au", "Au", "Au", "Au", "Au", "Au", "Au", "Au", "Au", "Au", "Au", "Au", "Au", "Au", "Au", "Au", "Au", "Au", "Au", "Au", "Au", "Au", "Au", "Au", "Au", "Au", "Au", "Au", "Au", "Au", "Au", "Au", "Au", "Au", "Au", "Au", "Au", "Au", "Au", "Au", "Au", "Au", "Au", "Au", "Au", "Au", "Au", "Se", "Au", "Au", "Au", "Au", "Au", "Au", "Au", "Au", "Au", "Au", "Au", "Au", "Au", "Au", "Au", "Au", "Au", "Au", "Au", "Au", "Au", "Au", "Au", "Au", "Au", "Au", "Au", "Au", "Au", "Au"], "cell": [[8.748961, -2.91632, 0.0], [2.91632, 8.748961, 0.0], [1.749792, -0.583264, 21.268301]], "positions": [[10.436174, 2.226337, 17.175421], [4.649459, 2.337069, 16.845703], [4.560325, 5.278248, 17.199499], [7.590428, 2.293431, 17.206241], [10.32853, -0.686455, 17.143699], [11.810805, 3.737317, 19.204898], [6.014831, 3.718504, 19.17072], [8.955101, 0.80644, 19.251154], [3.096592, 0.841016, 19.192592], [3.140389, 3.686776, 19.127357], [-0.13903, -0.131284, 0.025597], [10.333916, -0.692699, 21.218791], [10.379231, 2.268654, 21.230276], [2.804861, 2.854802, -0.077701], [2.783392, 5.784811, 0.031416], [1.364341, 1.40221, 1.913186], [10.007059, 1.35382, 1.985736], [9.984087, 4.262131, 2.086573], [4.205289, 4.231758, 1.950289], [7.183152, 1.363364, 2.037101], [2.810651, 2.801722, 4.01516], [2.65555, 5.566399, 4.011429], [5.661581, 2.737043, 4.155535], [8.731428, -0.223759, 4.069871], [8.57421, 2.878538, 4.269264], [2.767048, 2.071454, 14.71716], [10.968138, 3.30632, 14.753088], [4.45211, 4.367664, 14.676103], [6.762003, 2.734945, 14.689726], [9.074857, 0.90006, 15.047955], [4.77554, 2.380807, 12.629859], [4.270491, 6.483929, 12.748971], [9.48014, -1.0473, 12.71751], [8.8876, 2.935808, 12.745995], [11.165903, 1.256969, 12.721233], [9.811199, -3.123507, 10.65944], [9.190741, 0.96317, 10.650113], [2.763894, 2.131252, 10.628896], [10.993448, 3.285167, 10.653494], [4.554425, 4.475461, 10.669106], [8.957943, 2.987122, 8.622722], [2.534717, 4.197865, 8.595934], [4.875123, 2.500266, 8.628267], [4.366919, 6.457286, 8.570568], [9.455025, -1.024108, 8.581656], [11.087404, 3.326929, 6.621626], [4.515733, 4.379637, 6.343412], [6.959466, 2.771821, 6.562842], [9.302691, 1.068615, 6.419304], [2.752604, 2.152562, 6.654986], [4.573484, -0.672819, 17.191761], [10.469308, 5.253126, 16.857442], [7.453643, -0.538577, 17.186527], [1.721769, -0.6544, 17.230847], [7.434702, 5.181519, 17.153224], [5.972513, 0.855299, 19.146766], [8.891667, -2.139209, 19.163139], [6.027862, 6.632551, 19.285607], [8.974112, 3.792253, 19.157812], [8.963167, 6.628343, 19.172702], [5.716027, 2.822068, -0.046256], [7.425983, 5.157708, 21.270998], [4.551237, -0.66922, 21.233492], [8.610802, 5.768301, 0.010906], [5.691834, -0.082501, -0.013031], [7.093266, 4.232233, 2.043835], [4.137338, -1.547175, 1.987202], [4.273601, 1.287482, 2.084933], [7.201102, -1.628656, 2.077523], [4.292826, 7.853642, 3.128461], [8.262144, 5.856931, 4.062635], [5.926719, -0.12473, 4.081408], [10.971506, 5.508505, 4.549876], [5.501146, 5.590482, 4.052024], [3.183635, 0.060232, 4.67504], [8.601191, 4.978706, 14.717271], [5.120258, 0.375093, 14.750954], [7.363948, -1.469712, 14.672692], [9.692375, -3.079431, 14.704585], [6.16377, 6.738646, 15.050775], [10.63155, 5.297259, 12.634428], [7.159518, 0.645867, 12.728236], [6.581506, 4.780918, 12.716554], [3.051207, 0.028835, 12.728623], [5.338112, -1.659194, 12.71471], [6.88496, 2.720249, 10.665007], [6.315927, 6.77861, 10.640278], [8.636606, 5.039667, 10.636263], [5.131396, 0.374883, 10.632712], [7.447582, -1.363144, 10.647475], [3.122913, 0.064733, 8.628675], [5.474718, -1.648571, 8.534028], [10.733891, 5.364088, 8.630909], [7.177386, 0.691088, 8.55607], [6.657157, 4.768931, 8.55265], [5.115988, 0.532001, 6.596979], [7.449691, -1.227961, 6.39686], [4.041231, 8.559202, 6.633292], [6.43755, 6.67537, 6.459921], [8.820996, 4.99585, 6.553734]]}, "relaxed_by_dft_angstrom": {"symbols": ["Au", "Au", "Au", "Au", "Au", "Au", "Au", "Au", "Au", "Au", "Au", "Au", "Au", "Au", "Au", "Au", "Au", "Au", "Au", "Au", "Au", "Au", "Au", "Au", "Au", "Au", "Au", "Au", "Au", "Au", "Au", "Au", "Au", "Au", "Au", "Au", "Au", "Au", "Au", "Au", "Au", "Au", "Au", "Au", "Au", "Au", "Au", "Au", "Au", "Au", "Au", "Au", "Au", "Au", "Au", "Au", "Au", "Au", "Au", "Au", "Au", "Au", "Au", "Au", "Au", "Au", "Au", "Au", "Au", "Se", "Au", "Au", "Au", "Au", "Au", "Au", "Au", "Au", "Au", "Au", "Au", "Au", "Au", "Au", "Au", "Au", "Au", "Au", "Au", "Au", "Au", "Au", "Au", "Au", "Au", "Au", "Au", "Au", "Au", "Au"], "cell": [[8.748961, -2.91632, 0.0], [2.91632, 8.748961, 0.0], [1.749792, -0.583264, 21.268301]], "positions": [[10.432301, 2.230576, 17.176327], [4.645606, 2.331276, 16.849047], [4.558404, 5.27398, 17.200251], [7.586856, 2.291343, 17.21228], [10.327721, -0.686487, 17.132985], [11.810225, 3.735726, 19.201451], [6.007014, 3.716526, 19.17036], [8.952483, 0.807805, 19.250322], [3.103139, 0.846377, 19.173057], [3.134595, 3.687355, 19.129731], [-0.132592, -0.122518, 0.012991], [10.342201, -0.687607, 21.211295], [10.380014, 2.272071, 21.230161], [2.804829, 2.857021, -0.069746], [2.786344, 5.794823, 0.036412], [1.355808, 1.392429, 1.913001], [10.01145, 1.356537, 1.981882], [9.98874, 4.254552, 2.090816], [4.209897, 4.243969, 1.952813], [7.187149, 1.384576, 2.041615], [2.788431, 2.798021, 4.001961], [2.671156, 5.560421, 4.017824], [5.639632, 2.722962, 4.169653], [8.717266, -0.233267, 4.067246], [8.57219, 2.867762, 4.267224], [2.77883, 2.07148, 14.70859], [10.978347, 3.305448, 14.750432], [4.459232, 4.365614, 14.677323], [6.773514, 2.744068, 14.695567], [9.082315, 0.90895, 15.043729], [4.794837, 2.382461, 12.627566], [4.272301, 6.488733, 12.747314], [9.483973, -1.04263, 12.710752], [8.898022, 2.942571, 12.748462], [11.177352, 1.251843, 12.718205], [9.810177, -3.122407, 10.649082], [9.195726, 0.965011, 10.64661], [2.765889, 2.120769, 10.632431], [10.985266, 3.285844, 10.656536], [4.546925, 4.4729, 10.669025], [8.949374, 2.996105, 8.631269], [2.527158, 4.190569, 8.596729], [4.868411, 2.485017, 8.639727], [4.332378, 6.459813, 8.57968], [9.453557, -1.025763, 8.576452], [11.054009, 3.336671, 6.613389], [4.516795, 4.381775, 6.379314], [6.967851, 2.755138, 6.571303], [9.30825, 1.0696, 6.4196], [2.753746, 2.151533, 6.647689], [4.573735, -0.682269, 17.191442], [10.470754, 5.249299, 16.855399], [7.450761, -0.543465, 17.192314], [1.725312, -0.661841, 17.218135], [7.428848, 5.175885, 17.14861], [5.97197, 0.854873, 19.1505], [8.896371, -2.143681, 19.146325], [6.02262, 6.634963, 19.281918], [8.970578, 3.792833, 19.15777], [8.962161, 6.6228, 19.170538], [5.714728, 2.836635, -0.046658], [7.421528, 5.171947, 21.274468], [4.549881, -0.665306, 21.226281], [8.621392, 5.766133, 0.001595], [5.70549, -0.076441, -0.022544], [7.096079, 4.244992, 2.042435], [4.163215, -1.535767, 1.969999], [4.275438, 1.289979, 2.070886], [7.207577, -1.624624, 2.058556], [4.33544, 7.849998, 3.174634], [8.269584, 5.86461, 4.050868], [5.923901, -0.126019, 4.062838], [10.957407, 5.506504, 4.550641], [5.509126, 5.550355, 4.064216], [3.185726, 0.075223, 4.708896], [8.609445, 4.982359, 14.714018], [5.132661, 0.376468, 14.754103], [7.374087, -1.467015, 14.677048], [9.700595, -3.069453, 14.69837], [6.169018, 6.741078, 15.045848], [10.640777, 5.304384, 12.62707], [7.171277, 0.648017, 12.734589], [6.577784, 4.785387, 12.716368], [3.060943, 0.03037, 12.729939], [5.346397, -1.664128, 12.720643], [6.890019, 2.717694, 10.671977], [6.304919, 6.783022, 10.643382], [8.622423, 5.043746, 10.639361], [5.133477, 0.363897, 10.639269], [7.447773, -1.360607, 10.650871], [3.124625, 0.060975, 8.620122], [5.465925, -1.660806, 8.532613], [10.71148, 5.372588, 8.625237], [7.177131, 0.684043, 8.565317], [6.623892, 4.76481, 8.559605], [5.133207, 0.537359, 6.5962], [7.448551, -1.229947, 6.406503], [4.033589, 8.549375, 6.642676], [6.417403, 6.678777, 6.465305], [8.778222, 4.984407, 6.544093]]}}], "run_times": ["r²SCAN equation of state in the DFT code (1 atoms): 14 s on 16 vCPUs (Intel Xeon).", "vibrations with the learned potential PET-OMat (108 atoms): 68 s on 16 vCPUs (Intel Xeon).", "search for sites, and vibrations, with the learned potential PET-OMat, 4 runs (96 to 108 atoms): 122 to 264 s each on 16 vCPUs (AMD EPYC, Intel Xeon).", "r²SCAN relaxation, 8 runs (96 to 108 atoms): 41 to 512 s each on 16 vCPUs (AMD EPYC, Intel Xeon).", "search for the boundary's structure with the learned potential PET-OMat, 3 runs (96 to 100 atoms): 54 to 71 s each on 16 vCPUs (AMD EPYC, Intel Xeon).", "r²SCAN relaxation, 8 runs (96 to 100 atoms): 173 to 843 s each on 60 vCPUs (AMD EPYC, Intel Xeon)."]}